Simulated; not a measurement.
{"material": "Rh in W at 500 K", "family": "solutes at the grain boundaries of liners, plugs and other chip metals", "design": {"metal": "W", "solute": "Rh", "kelvin": 500}, "subject": "A solute's segregation to high-angle grain boundaries of a metal", "method": "The DFT code: r²SCAN with PAW at 420 eV and Gaussian smearing of 0.2 eV, extrapolated to none, with spin where the host is Co, and a starting spin on solutes that may keep one. One solute lies in a crystal of 96 to 128 atoms, or at one of three high-angle boundaries in a periodic bicrystal of 80 to 112. The learned potential PET-OMat (or PET-MAD, for Ti, and for O and F in Co, Mo and W) picks up to four sites at each, and DFT relaxes them. The boundaries' widths, the harmonic vibrations and the thermal expansion come from such a potential. White and Coghlan's isotherm combines the sites. Each energy is corrected, from DFT's stress, for the strain that the cell would release if the grain could swell or the boundary widen. The boundary's stiffness is the potential's.", "check_against_measurements": {"summary": "No usable free energy of one solute was found measured in any of these metals, so the checks are on others. On fourteen pairs in Cu, Ni, Al, Pt and Nb, the change between two solutes was 0.28 eV off, against 0.46 for predicting no change, and on ten in Fe it was 0.55 against 0.35, mostly since P and S were 1.1 and 0.7 eV too strong, with nearly every large change in the right direction. The measured values were about 0.6 of ours, so the error grows with the strength. Four pairs in hcp metals were checked, which is too few for a verdict. Ca and Y in Mg (−0.37 and −0.25 eV) were near the −0.32 and −0.27 that we derived from single boundaries' profiles (Mouhib 2024, whose own value from the peak is about −0.16, and Robson 2016). Co and Cr in Zr were too strong by 1.2 and 0.5 eV, against tracer diffusion's −0.07 and 0 (Corvalán Moya 2007), and the cause is unchecked. In an as-grown Ru film, which needn't be at equilibrium, one impurity that segregates in our calculation wasn't enriched at the boundaries (Wang and co-workers). Nothing checks the deepest site or the added volume, and the clean boundaries' energies, which the reports print, failed a check against hot metals, by threefold in W and Mo.", "properties": {"free energy of segregation to the boundaries": {"bar": "unchecked", "least_change_taken_as_resolved": "0.7 eV"}}, "failed": {"a clean boundary's energy": "an error in a change of 0.60 in the logarithm, against a bar of 0.30 and 0.50 for predicting no change"}}, "limits": "Three ordered boundaries stand for a polycrystal's. The sites fill independently, so solutes neither attract nor repel one another, beyond their own images 5 to 10 Å away. Whether the solute would dissolve or precipitate isn't tested. A site is set aside if the boundary rebuilds around it and stays so without the solute. In the small cell one grain can slide about 1 Å towards a solute. Such sites are kept, and their number is rough. A solute with no preference comes out near −0.05 eV, since the sites that are counted can make several monolayers. The boundaries in Ti, hcp Co and Au include twins or other boundaries of low energy, since some that are more general rebuild in the potential. r²SCAN in the DFT code gives hcp Co a fault of −75 mJ/m², against a measured 27 (Korner 1983), and magnetises Pd, which is held nonmagnetic here. The causes are unchecked. A solute with spin starts from one state in each cell, and no lower one is sought. In test cells of non-magnetic metals, of which only Cu's had a grain boundary, other starts lowered none by more than 0.13 eV, except Co in Au (0.7 eV). At the twist boundaries of Ti and hcp Co, the k-mesh lacks some of the cell's symmetry along its long axis, which the DFT code may warn of. The effect wasn't measured.", "values": [{"property": "volume that one dissolved atom adds", "value": -1.604, "unit": "Å³"}, {"property": "free energy of segregation to the boundaries", "value": -1.695, "unit": "eV"}, {"property": "segregation energy at the deepest site that was calculated", "value": -2.209, "unit": "eV"}], "free_energy_of_segregation_eV_by_kelvin": {"400": -1.736, "500": -1.695, "600": -1.659, "700": -1.627, "800": -1.596, "900": -1.567}, "report": "W is bcc here, with a = 3.169 Å and a bulk modulus of 320 GPa.\nIn the grain, Rh (in place of one W, 14 neighbours at 2.77–3.13 Å and the next at 4.48) changes the volume by -1.60 Å³, or -10% of one W atom's. The learned potential PET-OMat relaxed that cell, and r²SCAN relaxed it further.\nThe energy to move one Rh from the grain to each site, without vibrations, so that a negative one attracts it. The learned potential PET-OMat picked and first relaxed these sites, and r²SCAN in the DFT code relaxed them further wherever its forces asked for that. A site's number names a place in that clean boundary, and is the same for every solute in this metal. Its count can take in other sites that are nearly alike.\n  Σ3(111) tilt, clean 2.58 J/m² at 0 K:\n    -1.69 eV, counted as 11.5 sites/nm² (in place of one W, 0.1 Å from site 1, with like sites only 2.49 Å apart, 11 neighbours at 2.48–2.96 Å and the next at 4.21)\n    -1.34 eV, counted as 5.7 sites/nm² (in place of one W, 0.0 Å from site 3, 14 neighbours at 2.88–3.24 Å and the next at 4.48)\n    -1.28 eV, counted as 5.7 sites/nm² (interstitial, 11 neighbours at 2.34–2.89 Å and the next at 3.96)\n  Σ5(310) tilt, clean 2.38 J/m² at 0 K:\n    -1.23 eV, counted as 12.6 sites/nm² (in place of one W, 0.1 Å from site 1, with like sites only 2.57 Å apart, 12 neighbours at 2.52–3.26 Å and the next at 3.62)\n    -0.90 eV, counted as 6.3 sites/nm² (in place of one W, 0.2 Å from site 2, 14 neighbours at 2.62–3.42 Å and the next at 4.10)\n  Σ5(210) tilt, clean 2.93 J/m² at 0 K:\n    -2.21 eV, counted as 4.5 sites/nm² (in place of one W, 0.2 Å from site 2, 12 neighbours at 2.55–3.21 Å and the next at 4.20)\n    -2.01 eV, counted as 4.5 sites/nm² (in place of one W, 0.1 Å from site 4, 12 neighbours at 2.50–3.21 Å and the next at 4.04)\n    -1.93 eV, counted as 4.5 sites/nm² (in place of one W, 0.1 Å from site 1, 12 neighbours at 2.50–3.18 Å and the next at 4.08)\n    Sites set aside, since the metal stayed rebuilt in the potential once the solute was gone: 2.\nTo the three boundaries together, at 500 K and a quarter of a monolayer, the free energy of segregation is -1.69 eV. It would be -1.88 without the vibrations and thermal expansion, which are the learned potential's, on the structures that it relaxed.", "cells": [{"cell": "clean grain", "k_mesh": [6, 6, 6], "energy_eV": -1330853.9643856292, "stress_GPa": [[0.0317, 0.0, -0.0], [0.0, 0.0317, 0.0], [-0.0, 0.0, 0.0317]], "total_site_moment_bohr_magnetons": 0.0, "start_made_by": "the ideal lattice", "start_angstrom": {"symbols": ["W", "W", "W", "W", "W", "W", "W", "W", "W", "W", "W", "W", "W", "W", "W", "W", "W", "W", "W", "W", "W", "W", "W", "W", "W", "W", "W", "W", "W", "W", "W", "W", "W", "W", "W", "W", "W", "W", "W", "W", "W", "W", "W", "W", "W", "W", "W", "W", "W", "W", "W", "W", "W", "W", "W", "W", "W", "W", "W", "W", "W", "W", "W", "W", "W", "W", "W", "W", "W", "W", "W", "W", "W", "W", "W", "W", "W", "W", "W", "W", "W", "W", "W", "W", "W", "W", "W", "W", "W", "W", "W", "W", "W", "W", "W", "W", "W", "W", "W", "W", "W", "W", "W", "W", "W", "W", "W", "W", "W", "W", "W", "W", "W", "W", "W", "W", "W", "W", "W", "W", "W", "W", "W", "W", "W", "W", "W", "W"], "cell": [[12.6752, 0.0, 0.0], [0.0, 12.6752, 0.0], [0.0, 0.0, 12.6752]], "positions": [[0.0, 0.0, 0.0], [1.5844, 1.5844, 1.5844], [0.0, 0.0, 3.1688], [1.5844, 1.5844, 4.7532], [0.0, 0.0, 6.3376], [1.5844, 1.5844, 7.922], [0.0, 0.0, 9.5064], [1.5844, 1.5844, 11.0908], [0.0, 3.1688, 0.0], [1.5844, 4.7532, 1.5844], [0.0, 3.1688, 3.1688], [1.5844, 4.7532, 4.7532], [0.0, 3.1688, 6.3376], [1.5844, 4.7532, 7.922], [0.0, 3.1688, 9.5064], [1.5844, 4.7532, 11.0908], [0.0, 6.3376, 0.0], [1.5844, 7.922, 1.5844], [0.0, 6.3376, 3.1688], [1.5844, 7.922, 4.7532], [0.0, 6.3376, 6.3376], [1.5844, 7.922, 7.922], [0.0, 6.3376, 9.5064], [1.5844, 7.922, 11.0908], [0.0, 9.5064, 0.0], [1.5844, 11.0908, 1.5844], [0.0, 9.5064, 3.1688], [1.5844, 11.0908, 4.7532], [0.0, 9.5064, 6.3376], [1.5844, 11.0908, 7.922], [0.0, 9.5064, 9.5064], [1.5844, 11.0908, 11.0908], [3.1688, 0.0, 0.0], [4.7532, 1.5844, 1.5844], [3.1688, 0.0, 3.1688], [4.7532, 1.5844, 4.7532], [3.1688, 0.0, 6.3376], [4.7532, 1.5844, 7.922], [3.1688, 0.0, 9.5064], [4.7532, 1.5844, 11.0908], [3.1688, 3.1688, 0.0], [4.7532, 4.7532, 1.5844], [3.1688, 3.1688, 3.1688], [4.7532, 4.7532, 4.7532], [3.1688, 3.1688, 6.3376], [4.7532, 4.7532, 7.922], [3.1688, 3.1688, 9.5064], [4.7532, 4.7532, 11.0908], [3.1688, 6.3376, 0.0], [4.7532, 7.922, 1.5844], [3.1688, 6.3376, 3.1688], [4.7532, 7.922, 4.7532], [3.1688, 6.3376, 6.3376], [4.7532, 7.922, 7.922], [3.1688, 6.3376, 9.5064], [4.7532, 7.922, 11.0908], [3.1688, 9.5064, 0.0], [4.7532, 11.0908, 1.5844], [3.1688, 9.5064, 3.1688], [4.7532, 11.0908, 4.7532], [3.1688, 9.5064, 6.3376], [4.7532, 11.0908, 7.922], [3.1688, 9.5064, 9.5064], [4.7532, 11.0908, 11.0908], [6.3376, 0.0, 0.0], [7.922, 1.5844, 1.5844], [6.3376, 0.0, 3.1688], [7.922, 1.5844, 4.7532], [6.3376, 0.0, 6.3376], [7.922, 1.5844, 7.922], [6.3376, 0.0, 9.5064], [7.922, 1.5844, 11.0908], [6.3376, 3.1688, 0.0], [7.922, 4.7532, 1.5844], [6.3376, 3.1688, 3.1688], [7.922, 4.7532, 4.7532], [6.3376, 3.1688, 6.3376], [7.922, 4.7532, 7.922], [6.3376, 3.1688, 9.5064], [7.922, 4.7532, 11.0908], [6.3376, 6.3376, 0.0], [7.922, 7.922, 1.5844], [6.3376, 6.3376, 3.1688], [7.922, 7.922, 4.7532], [6.3376, 6.3376, 6.3376], [7.922, 7.922, 7.922], [6.3376, 6.3376, 9.5064], [7.922, 7.922, 11.0908], [6.3376, 9.5064, 0.0], [7.922, 11.0908, 1.5844], [6.3376, 9.5064, 3.1688], [7.922, 11.0908, 4.7532], [6.3376, 9.5064, 6.3376], [7.922, 11.0908, 7.922], [6.3376, 9.5064, 9.5064], [7.922, 11.0908, 11.0908], [9.5064, 0.0, 0.0], [11.0908, 1.5844, 1.5844], [9.5064, 0.0, 3.1688], [11.0908, 1.5844, 4.7532], [9.5064, 0.0, 6.3376], [11.0908, 1.5844, 7.922], [9.5064, 0.0, 9.5064], [11.0908, 1.5844, 11.0908], [9.5064, 3.1688, 0.0], [11.0908, 4.7532, 1.5844], [9.5064, 3.1688, 3.1688], [11.0908, 4.7532, 4.7532], [9.5064, 3.1688, 6.3376], [11.0908, 4.7532, 7.922], [9.5064, 3.1688, 9.5064], [11.0908, 4.7532, 11.0908], [9.5064, 6.3376, 0.0], [11.0908, 7.922, 1.5844], [9.5064, 6.3376, 3.1688], [11.0908, 7.922, 4.7532], [9.5064, 6.3376, 6.3376], [11.0908, 7.922, 7.922], [9.5064, 6.3376, 9.5064], [11.0908, 7.922, 11.0908], [9.5064, 9.5064, 0.0], [11.0908, 11.0908, 1.5844], [9.5064, 9.5064, 3.1688], [11.0908, 11.0908, 4.7532], [9.5064, 9.5064, 6.3376], [11.0908, 11.0908, 7.922], [9.5064, 9.5064, 9.5064], [11.0908, 11.0908, 11.0908]]}, "relaxed_by_dft_angstrom": {"symbols": ["W", "W", "W", "W", "W", "W", "W", "W", "W", "W", "W", "W", "W", "W", "W", "W", "W", "W", "W", "W", "W", "W", "W", "W", "W", "W", "W", "W", "W", "W", "W", "W", "W", "W", "W", "W", "W", "W", "W", "W", "W", "W", "W", "W", "W", "W", "W", "W", "W", "W", "W", "W", "W", "W", "W", "W", "W", "W", "W", "W", "W", "W", "W", "W", "W", "W", "W", "W", "W", "W", "W", "W", "W", "W", "W", "W", "W", "W", "W", "W", "W", "W", "W", "W", "W", "W", "W", "W", "W", "W", "W", "W", "W", "W", "W", "W", "W", "W", "W", "W", "W", "W", "W", "W", "W", "W", "W", "W", "W", "W", "W", "W", "W", "W", "W", "W", "W", "W", "W", "W", "W", "W", "W", "W", "W", "W", "W", "W"], "cell": [[12.6752, 0.0, 0.0], [0.0, 12.6752, 0.0], [0.0, 0.0, 12.6752]], "positions": [[-0.0, -0.0, -0.0], [1.5844, 1.5844, 1.5844], [-0.0, -0.0, 3.1688], [1.5844, 1.5844, 4.7532], [-0.0, -0.0, 6.3376], [1.5844, 1.5844, 7.922], [-0.0, -0.0, 9.5064], [1.5844, 1.5844, 11.0908], [-0.0, 3.1688, -0.0], [1.5844, 4.7532, 1.5844], [-0.0, 3.1688, 3.1688], [1.5844, 4.7532, 4.7532], [-0.0, 3.1688, 6.3376], [1.5844, 4.7532, 7.922], [-0.0, 3.1688, 9.5064], [1.5844, 4.7532, 11.0908], [-0.0, 6.3376, -0.0], [1.5844, 7.922, 1.5844], [-0.0, 6.3376, 3.1688], [1.5844, 7.922, 4.7532], [-0.0, 6.3376, 6.3376], [1.5844, 7.922, 7.922], [-0.0, 6.3376, 9.5064], [1.5844, 7.922, 11.0908], [-0.0, 9.5064, -0.0], [1.5844, 11.0908, 1.5844], [-0.0, 9.5064, 3.1688], [1.5844, 11.0908, 4.7532], [-0.0, 9.5064, 6.3376], [1.5844, 11.0908, 7.922], [-0.0, 9.5064, 9.5064], [1.5844, 11.0908, 11.0908], [3.1688, -0.0, -0.0], [4.7532, 1.5844, 1.5844], [3.1688, -0.0, 3.1688], [4.7532, 1.5844, 4.7532], [3.1688, -0.0, 6.3376], [4.7532, 1.5844, 7.922], [3.1688, -0.0, 9.5064], [4.7532, 1.5844, 11.0908], [3.1688, 3.1688, -0.0], [4.7532, 4.7532, 1.5844], [3.1688, 3.1688, 3.1688], [4.7532, 4.7532, 4.7532], [3.1688, 3.1688, 6.3376], [4.7532, 4.7532, 7.922], [3.1688, 3.1688, 9.5064], [4.7532, 4.7532, 11.0908], [3.1688, 6.3376, -0.0], [4.7532, 7.922, 1.5844], [3.1688, 6.3376, 3.1688], [4.7532, 7.922, 4.7532], [3.1688, 6.3376, 6.3376], [4.7532, 7.922, 7.922], [3.1688, 6.3376, 9.5064], [4.7532, 7.922, 11.0908], [3.1688, 9.5064, -0.0], [4.7532, 11.0908, 1.5844], [3.1688, 9.5064, 3.1688], [4.7532, 11.0908, 4.7532], [3.1688, 9.5064, 6.3376], [4.7532, 11.0908, 7.922], [3.1688, 9.5064, 9.5064], [4.7532, 11.0908, 11.0908], [6.3376, -0.0, -0.0], [7.922, 1.5844, 1.5844], [6.3376, -0.0, 3.1688], [7.922, 1.5844, 4.7532], [6.3376, -0.0, 6.3376], [7.922, 1.5844, 7.922], [6.3376, -0.0, 9.5064], [7.922, 1.5844, 11.0908], [6.3376, 3.1688, -0.0], [7.922, 4.7532, 1.5844], [6.3376, 3.1688, 3.1688], [7.922, 4.7532, 4.7532], [6.3376, 3.1688, 6.3376], [7.922, 4.7532, 7.922], [6.3376, 3.1688, 9.5064], [7.922, 4.7532, 11.0908], [6.3376, 6.3376, -0.0], [7.922, 7.922, 1.5844], [6.3376, 6.3376, 3.1688], [7.922, 7.922, 4.7532], [6.3376, 6.3376, 6.3376], [7.922, 7.922, 7.922], [6.3376, 6.3376, 9.5064], [7.922, 7.922, 11.0908], [6.3376, 9.5064, -0.0], [7.922, 11.0908, 1.5844], [6.3376, 9.5064, 3.1688], [7.922, 11.0908, 4.7532], [6.3376, 9.5064, 6.3376], [7.922, 11.0908, 7.922], [6.3376, 9.5064, 9.5064], [7.922, 11.0908, 11.0908], [9.5064, -0.0, -0.0], [11.0908, 1.5844, 1.5844], [9.5064, -0.0, 3.1688], [11.0908, 1.5844, 4.7532], [9.5064, -0.0, 6.3376], [11.0908, 1.5844, 7.922], [9.5064, -0.0, 9.5064], [11.0908, 1.5844, 11.0908], [9.5064, 3.1688, -0.0], [11.0908, 4.7532, 1.5844], [9.5064, 3.1688, 3.1688], [11.0908, 4.7532, 4.7532], [9.5064, 3.1688, 6.3376], [11.0908, 4.7532, 7.922], [9.5064, 3.1688, 9.5064], [11.0908, 4.7532, 11.0908], [9.5064, 6.3376, -0.0], [11.0908, 7.922, 1.5844], [9.5064, 6.3376, 3.1688], [11.0908, 7.922, 4.7532], [9.5064, 6.3376, 6.3376], [11.0908, 7.922, 7.922], [9.5064, 6.3376, 9.5064], [11.0908, 7.922, 11.0908], [9.5064, 9.5064, -0.0], [11.0908, 11.0908, 1.5844], [9.5064, 9.5064, 3.1688], [11.0908, 11.0908, 4.7532], [9.5064, 9.5064, 6.3376], [11.0908, 11.0908, 7.922], [9.5064, 9.5064, 9.5064], [11.0908, 11.0908, 11.0908]]}}, {"cell": "grain with one Rh", "site": "in place of one W, 14 neighbours at 2.77–3.13 Å and the next at 4.48", "energy_from_the_grain_eV": 0.0, "k_mesh": [6, 6, 6], "energy_eV": -1326870.9397353109, "stress_GPa": [[0.2836, 0.0, 0.0], [0.0, 0.2836, -0.0], [0.0, -0.0, 0.2836]], "total_site_moment_bohr_magnetons": 0.0, "start_made_by": "relaxation in the learned potential PET-OMat", "start_angstrom": {"symbols": ["Rh", "W", "W", "W", "W", "W", "W", "W", "W", "W", "W", "W", "W", "W", "W", "W", "W", "W", "W", "W", "W", "W", "W", "W", "W", "W", "W", "W", "W", "W", "W", "W", "W", "W", "W", "W", "W", "W", "W", "W", "W", "W", "W", "W", "W", "W", "W", "W", "W", "W", "W", "W", "W", "W", "W", "W", "W", "W", "W", "W", "W", "W", "W", "W", "W", "W", "W", "W", "W", "W", "W", "W", "W", "W", "W", "W", "W", "W", "W", "W", "W", "W", "W", "W", "W", "W", "W", "W", "W", "W", "W", "W", "W", "W", "W", "W", "W", "W", "W", "W", "W", "W", "W", "W", "W", "W", "W", "W", "W", "W", "W", "W", "W", "W", "W", "W", "W", "W", "W", "W", "W", "W", "W", "W", "W", "W", "W", "W"], "cell": [[12.6752, 0.0, 0.0], [0.0, 12.6752, 0.0], [0.0, 0.0, 12.6752]], "positions": [[0.000457, 0.001355, 0.004553], [1.60146, 1.602358, 1.605555], [0.000457, 0.001355, 3.141458], [1.583253, 1.584151, 4.757569], [0.000457, 0.001355, 6.342153], [1.583253, 1.584151, 7.926736], [0.000457, 0.001355, 9.542848], [1.60146, 1.602358, 11.07875], [0.000457, 3.13826, 0.004553], [1.583253, 4.754372, 1.587349], [0.000457, 3.16704, 3.170237], [1.584028, 4.7537, 4.756897], [0.000457, 3.167614, 6.342153], [1.584028, 4.7537, 7.927408], [0.000457, 3.16704, 9.514069], [1.583253, 4.754372, 11.096957], [0.000457, 6.338955, 0.004553], [1.583253, 7.923539, 1.587349], [0.000457, 6.338955, 3.170812], [1.584028, 7.924211, 4.756897], [0.000457, 6.338955, 6.342153], [1.584028, 7.924211, 7.927408], [0.000457, 6.338955, 9.513494], [1.583253, 7.923539, 11.096957], [0.000457, 9.53965, 0.004553], [1.60146, 11.075553, 1.605555], [0.000457, 9.510871, 3.170237], [1.583253, 11.093759, 4.757569], [0.000457, 9.510297, 6.342153], [1.583253, 11.093759, 7.926736], [0.000457, 9.510871, 9.514069], [1.60146, 11.075553, 11.07875], [3.137362, 0.001355, 0.004553], [4.753474, 1.584151, 1.587349], [3.166141, 0.001355, 3.170237], [4.752802, 1.584926, 4.756897], [3.166716, 0.001355, 6.342153], [4.752802, 1.584926, 7.927408], [3.166141, 0.001355, 9.514069], [4.753474, 1.584151, 11.096957], [3.166141, 3.16704, 0.004553], [4.752802, 4.7537, 1.588123], [3.172309, 3.173207, 3.176404], [4.753192, 4.75409, 4.757288], [3.168666, 3.169564, 6.342153], [4.753192, 4.75409, 7.927018], [3.172309, 3.173207, 9.507901], [4.752802, 4.7537, 11.096182], [3.166716, 6.338955, 0.004553], [4.752802, 7.924211, 1.588123], [3.168666, 6.338955, 3.172761], [4.753192, 7.92382, 4.757288], [3.169833, 6.338955, 6.342153], [4.753192, 7.92382, 7.927018], [3.168666, 6.338955, 9.511544], [4.752802, 7.924211, 11.096182], [3.166141, 9.510871, 0.004553], [4.753474, 11.093759, 1.587349], [3.172309, 9.504704, 3.176404], [4.752802, 11.092985, 4.756897], [3.168666, 9.508347, 6.342153], [4.752802, 11.092985, 7.927408], [3.172309, 9.504704, 9.507901], [4.753474, 11.093759, 11.096957], [6.338057, 0.001355, 0.004553], [7.922641, 1.584151, 1.587349], [6.338057, 0.001355, 3.170812], [7.923313, 1.584926, 4.756897], [6.338057, 0.001355, 6.342153], [7.923313, 1.584926, 7.927408], [6.338057, 0.001355, 9.513494], [7.922641, 1.584151, 11.096957], [6.338057, 3.167614, 0.004553], [7.923313, 4.7537, 1.588123], [6.338057, 3.169564, 3.172761], [7.922922, 4.75409, 4.757288], [6.338057, 3.170731, 6.342153], [7.922922, 4.75409, 7.927018], [6.338057, 3.169564, 9.511544], [7.923313, 4.7537, 11.096182], [6.338057, 6.338955, 0.004553], [7.923313, 7.924211, 1.588123], [6.338057, 6.338955, 3.173928], [7.922922, 7.92382, 4.757288], [6.338057, 6.338955, 6.342153], [7.922922, 7.92382, 7.927018], [6.338057, 6.338955, 9.510377], [7.923313, 7.924211, 11.096182], [6.338057, 9.510297, 0.004553], [7.922641, 11.093759, 1.587349], [6.338057, 9.508347, 3.172761], [7.923313, 11.092985, 4.756897], [6.338057, 9.50718, 6.342153], [7.923313, 11.092985, 7.927408], [6.338057, 9.508347, 9.511544], [7.922641, 11.093759, 11.096957], [9.538752, 0.001355, 0.004553], [11.074655, 1.602358, 1.605555], [9.509973, 0.001355, 3.170237], [11.092861, 1.584151, 4.757569], [9.509399, 0.001355, 6.342153], [11.092861, 1.584151, 7.926736], [9.509973, 0.001355, 9.514069], [11.074655, 1.602358, 11.07875], [9.509973, 3.16704, 0.004553], [11.092861, 4.754372, 1.587349], [9.503806, 3.173207, 3.176404], [11.092087, 4.7537, 4.756897], [9.507449, 3.169564, 6.342153], [11.092087, 4.7537, 7.927408], [9.503806, 3.173207, 9.507901], [11.092861, 4.754372, 11.096957], [9.509399, 6.338955, 0.004553], [11.092861, 7.923539, 1.587349], [9.507449, 6.338955, 3.172761], [11.092087, 7.924211, 4.756897], [9.506282, 6.338955, 6.342153], [11.092087, 7.924211, 7.927408], [9.507449, 6.338955, 9.511544], [11.092861, 7.923539, 11.096957], [9.509973, 9.510871, 0.004553], [11.074655, 11.075553, 1.605555], [9.503806, 9.504704, 3.176404], [11.092861, 11.093759, 4.757569], [9.507449, 9.508347, 6.342153], [11.092861, 11.093759, 7.926736], [9.503806, 9.504704, 9.507901], [11.074655, 11.075553, 11.07875]]}, "relaxed_by_dft_angstrom": {"symbols": ["Rh", "W", "W", "W", "W", "W", "W", "W", "W", "W", "W", "W", "W", "W", "W", "W", "W", "W", "W", "W", "W", "W", "W", "W", "W", "W", "W", "W", "W", "W", "W", "W", "W", "W", "W", "W", "W", "W", "W", "W", "W", "W", "W", "W", "W", "W", "W", "W", "W", "W", "W", "W", "W", "W", "W", "W", "W", "W", "W", "W", "W", "W", "W", "W", "W", "W", "W", "W", "W", "W", "W", "W", "W", "W", "W", "W", "W", "W", "W", "W", "W", "W", "W", "W", "W", "W", "W", "W", "W", "W", "W", "W", "W", "W", "W", "W", "W", "W", "W", "W", "W", "W", "W", "W", "W", "W", "W", "W", "W", "W", "W", "W", "W", "W", "W", "W", "W", "W", "W", "W", "W", "W", "W", "W", "W", "W", "W", "W"], "cell": [[12.6752, 0.0, 0.0], [0.0, 12.6752, 0.0], [0.0, 0.0, 12.6752]], "positions": [[0.000457, 0.001355, 0.004553], [1.598221, 1.599119, 1.602317], [0.000457, 0.001355, 3.135689], [1.584039, 1.584937, 4.758613], [0.000457, 0.001355, 6.342153], [1.584039, 1.584937, 7.925693], [0.000457, 0.001355, 9.548616], [1.598221, 1.599119, 11.081989], [0.000457, 3.132492, 0.004553], [1.584039, 4.755415, 1.588134], [0.000457, 3.167159, 3.170356], [1.583188, 4.754906, 4.758104], [0.000457, 3.168865, 6.342153], [1.583188, 4.754906, 7.926202], [0.000457, 3.167159, 9.513949], [1.584039, 4.755415, 11.096171], [0.000457, 6.338955, 0.004553], [1.584039, 7.922495, 1.588134], [0.000457, 6.338955, 3.172062], [1.583188, 7.923004, 4.758104], [0.000457, 6.338955, 6.342153], [1.583188, 7.923004, 7.926202], [0.000457, 6.338955, 9.512243], [1.584039, 7.922495, 11.096171], [0.000457, 9.545419, 0.004553], [1.598221, 11.078792, 1.602317], [0.000457, 9.510752, 3.170356], [1.584039, 11.092974, 4.758613], [0.000457, 9.509046, 6.342153], [1.584039, 11.092974, 7.925693], [0.000457, 9.510752, 9.513949], [1.598221, 11.078792, 11.081989], [3.131594, 0.001355, 0.004553], [4.754517, 1.584937, 1.588134], [3.166261, 0.001355, 3.170356], [4.754008, 1.584086, 4.758104], [3.167967, 0.001355, 6.342153], [4.754008, 1.584086, 7.926202], [3.166261, 0.001355, 9.513949], [4.754517, 1.584937, 11.096171], [3.166261, 3.167159, 0.004553], [4.754008, 4.754906, 1.587284], [3.171707, 3.172605, 3.175803], [4.752691, 4.75359, 4.756787], [3.168295, 3.169193, 6.342153], [4.752691, 4.75359, 7.927519], [3.171707, 3.172605, 9.508503], [4.754008, 4.754906, 11.097022], [3.167967, 6.338955, 0.004553], [4.754008, 7.923004, 1.587284], [3.168295, 6.338955, 3.17239], [4.752691, 7.924321, 4.756787], [3.169849, 6.338955, 6.342153], [4.752691, 7.924321, 7.927519], [3.168295, 6.338955, 9.511915], [4.754008, 7.923004, 11.097022], [3.166261, 9.510752, 0.004553], [4.754517, 11.092974, 1.588134], [3.171707, 9.505305, 3.175803], [4.754008, 11.093824, 4.758104], [3.168295, 9.508718, 6.342153], [4.754008, 11.093824, 7.926202], [3.171707, 9.505305, 9.508503], [4.754517, 11.092974, 11.096171], [6.338057, 0.001355, 0.004553], [7.921597, 1.584937, 1.588134], [6.338057, 0.001355, 3.172062], [7.922106, 1.584086, 4.758104], [6.338057, 0.001355, 6.342153], [7.922106, 1.584086, 7.926202], [6.338057, 0.001355, 9.512243], [7.921597, 1.584937, 11.096171], [6.338057, 3.168865, 0.004553], [7.922106, 4.754906, 1.587284], [6.338057, 3.169193, 3.17239], [7.923423, 4.75359, 4.756787], [6.338057, 3.170747, 6.342153], [7.923423, 4.75359, 7.927519], [6.338057, 3.169193, 9.511915], [7.922106, 4.754906, 11.097022], [6.338057, 6.338955, 0.004553], [7.922106, 7.923004, 1.587284], [6.338057, 6.338955, 3.173945], [7.923423, 7.924321, 4.756787], [6.338057, 6.338955, 6.342153], [7.923423, 7.924321, 7.927519], [6.338057, 6.338955, 9.510361], [7.922106, 7.923004, 11.097022], [6.338057, 9.509046, 0.004553], [7.921597, 11.092974, 1.588134], [6.338057, 9.508718, 3.17239], [7.922106, 11.093824, 4.758104], [6.338057, 9.507163, 6.342153], [7.922106, 11.093824, 7.926202], [6.338057, 9.508718, 9.511915], [7.921597, 11.092974, 11.096171], [9.544521, 0.001355, 0.004553], [11.077894, 1.599119, 1.602317], [9.509854, 0.001355, 3.170356], [11.092076, 1.584937, 4.758613], [9.508148, 0.001355, 6.342153], [11.092076, 1.584937, 7.925693], [9.509854, 0.001355, 9.513949], [11.077894, 1.599119, 11.081989], [9.509854, 3.167159, 0.004553], [11.092076, 4.755415, 1.588134], [9.504407, 3.172605, 3.175803], [11.092926, 4.754906, 4.758104], [9.50782, 3.169193, 6.342153], [11.092926, 4.754906, 7.926202], [9.504407, 3.172605, 9.508503], [11.092076, 4.755415, 11.096171], [9.508148, 6.338955, 0.004553], [11.092076, 7.922495, 1.588134], [9.50782, 6.338955, 3.17239], [11.092926, 7.923004, 4.758104], [9.506265, 6.338955, 6.342153], [11.092926, 7.923004, 7.926202], [9.50782, 6.338955, 9.511915], [11.092076, 7.922495, 11.096171], [9.509854, 9.510752, 0.004553], [11.077894, 11.078792, 1.602317], [9.504407, 9.505305, 3.175803], [11.092076, 11.092974, 4.758613], [9.50782, 9.508718, 6.342153], [11.092076, 11.092974, 7.925693], [9.504407, 9.505305, 9.508503], [11.077894, 11.078792, 11.081989]]}}, {"cell": "clean Σ3(111) tilt boundary", "k_mesh": [5, 5, 2], "energy_eV": -998118.0298213629, "stress_GPa": [[3.2011, 0.0045, -0.0], [0.0045, 3.2063, 0.0], [-0.0, 0.0, 0.6049]], "total_site_moment_bohr_magnetons": 0.0, "start_made_by": "relaxation in the learned potential PET-OMat", "start_angstrom": {"symbols": ["W", "W", "W", "W", "W", "W", "W", "W", "W", "W", "W", "W", "W", "W", "W", "W", "W", "W", "W", "W", "W", "W", "W", "W", "W", "W", "W", "W", "W", "W", "W", "W", "W", "W", "W", "W", "W", "W", "W", "W", "W", "W", "W", "W", "W", "W", "W", "W", "W", "W", "W", "W", "W", "W", "W", "W", "W", "W", "W", "W", "W", "W", "W", "W", "W", "W", "W", "W", "W", "W", "W", "W", "W", "W", "W", "W", "W", "W", "W", "W", "W", "W", "W", "W", "W", "W", "W", "W", "W", "W", "W", "W", "W", "W", "W", "W"], "cell": [[8.96272, -0.0, -0.0], [4.48136, 7.761943, -0.0], [-2.24068, 1.293657, 22.683283]], "positions": [[3.373783, 1.951391, 17.48035], [5.614534, 3.245007, 18.725477], [7.855053, 4.538757, 19.48855], [3.374066, 1.951228, 20.377689], [5.614447, 3.245057, 21.345914], [7.854928, 4.538829, 22.229298], [1.132801, 0.657908, 0.478503], [3.373283, 1.95168, 1.361887], [5.613664, 3.245509, 2.330112], [1.132676, 0.65798, 3.219251], [3.373195, 1.95173, 3.982324], [5.613946, 3.245346, 5.227451], [5.614208, 3.245195, 16.236951], [3.373164, 4.539063, 15.473301], [3.37325, 1.951699, 14.583852], [5.613972, 3.245331, 13.614098], [3.37338, 4.538938, 12.741907], [3.373524, 1.95154, 11.819066], [5.614205, 3.245197, 10.888735], [1.132989, 0.657799, 9.965894], [3.373757, 1.951406, 9.093703], [5.614479, 3.245039, 8.123949], [1.133206, 0.657674, 7.2345], [3.373521, 1.951542, 6.47085], [5.614463, 5.832362, 17.48035], [7.855214, 7.125979, 18.725477], [10.095733, 8.419729, 19.48855], [5.614745, 5.832199, 20.377689], [7.855127, 7.126029, 21.345914], [10.095608, 8.419801, 22.229298], [3.373481, 4.538879, 0.478503], [5.613963, 5.832651, 1.361887], [7.854344, 7.126481, 2.330112], [3.373356, 4.538952, 3.219251], [5.613875, 5.832702, 3.982324], [7.854626, 7.126318, 5.227451], [7.854888, 7.126167, 16.236951], [5.613844, 8.420034, 15.473301], [5.61393, 5.83267, 14.583852], [7.854652, 7.126303, 13.614098], [5.61406, 8.419909, 12.741907], [5.614204, 5.832512, 11.819066], [7.854885, 7.126169, 10.888735], [3.373669, 4.538771, 9.965894], [5.614437, 5.832377, 9.093703], [7.855159, 7.12601, 8.123949], [3.373886, 4.538646, 7.2345], [5.614201, 5.832514, 6.47085], [-1.107577, 1.951391, 17.48035], [1.133174, 3.245007, 18.725477], [3.373693, 4.538757, 19.48855], [-1.107294, 1.951228, 20.377689], [1.133087, 3.245057, 21.345914], [3.373568, 4.538829, 22.229298], [5.614161, 0.657908, 0.478503], [7.854642, 1.95168, 1.361887], [10.095024, 3.245509, 2.330112], [5.614036, 0.65798, 3.219251], [7.854555, 1.95173, 3.982324], [10.095306, 3.245346, 5.227451], [1.132848, 3.245195, 16.236951], [7.854524, 4.539063, 15.473301], [7.85461, 1.951699, 14.583852], [1.132612, 3.245331, 13.614098], [7.85474, 4.538938, 12.741907], [7.854884, 1.95154, 11.819066], [1.132845, 3.245197, 10.888735], [5.614349, 0.657799, 9.965894], [7.855117, 1.951406, 9.093703], [1.133119, 3.245039, 8.123949], [5.614566, 0.657674, 7.2345], [7.854881, 1.951542, 6.47085], [1.133103, 5.832362, 17.48035], [3.373854, 7.125979, 18.725477], [5.614373, 8.419729, 19.48855], [1.133386, 5.832199, 20.377689], [3.373767, 7.126029, 21.345914], [5.614248, 8.419801, 22.229298], [7.854841, 4.538879, 0.478503], [10.095322, 5.832651, 1.361887], [12.335704, 7.126481, 2.330112], [7.854716, 4.538952, 3.219251], [10.095235, 5.832702, 3.982324], [12.335986, 7.126318, 5.227451], [3.373528, 7.126167, 16.236951], [10.095204, 8.420034, 15.473301], [10.09529, 5.83267, 14.583852], [3.373292, 7.126303, 13.614098], [10.09542, 8.419909, 12.741907], [10.095564, 5.832512, 11.819066], [3.373525, 7.126169, 10.888735], [7.855029, 4.538771, 9.965894], [10.095797, 5.832377, 9.093703], [3.373799, 7.12601, 8.123949], [7.855245, 4.538646, 7.2345], [10.095561, 5.832514, 6.47085]]}, "relaxed_by_dft_angstrom": {"symbols": ["W", "W", "W", "W", "W", "W", "W", "W", "W", "W", "W", "W", "W", "W", "W", "W", "W", "W", "W", "W", "W", "W", "W", "W", "W", "W", "W", "W", "W", "W", "W", "W", "W", "W", "W", "W", "W", "W", "W", "W", "W", "W", "W", "W", "W", "W", "W", "W", "W", "W", "W", "W", "W", "W", "W", "W", "W", "W", "W", "W", "W", "W", "W", "W", "W", "W", "W", "W", "W", "W", "W", "W", "W", "W", "W", "W", "W", "W", "W", "W", "W", "W", "W", "W", "W", "W", "W", "W", "W", "W", "W", "W", "W", "W", "W", "W"], "cell": [[8.96272, 0.0, 0.0], [4.48136, 7.761943, 0.0], [-2.24068, 1.293657, 22.683283]], "positions": [[3.37345, 1.951583, 17.48807], [5.614173, 3.245215, 18.728719], [7.8549, 4.538845, 19.471028], [3.373553, 1.951524, 20.388191], [5.614162, 3.245222, 21.335154], [7.854886, 4.538853, 22.244527], [1.132843, 0.657884, 0.463274], [3.373567, 1.951516, 1.372647], [5.614177, 3.245213, 2.31961], [1.132829, 0.657892, 3.236773], [3.373556, 1.951522, 3.979082], [5.61428, 3.245154, 5.219731], [5.614155, 3.245226, 16.237531], [3.373458, 4.538893, 15.479676], [3.373469, 1.951572, 14.577424], [5.614112, 3.245251, 13.626086], [3.373487, 4.538876, 12.730171], [3.373558, 1.951521, 11.828872], [5.614171, 3.245217, 10.878929], [1.132883, 0.657861, 9.97763], [3.373617, 1.951486, 9.081715], [5.614261, 3.245165, 8.130377], [1.132911, 0.657844, 7.228125], [3.373575, 1.951511, 6.47027], [5.61413, 5.832555, 17.48807], [7.854853, 7.126187, 18.728719], [10.09558, 8.419817, 19.471028], [5.614233, 5.832495, 20.388191], [7.854842, 7.126193, 21.335154], [10.095566, 8.419825, 22.244527], [3.373523, 4.538855, 0.463274], [5.614247, 5.832487, 1.372647], [7.854857, 7.126185, 2.31961], [3.373509, 4.538863, 3.236773], [5.614236, 5.832494, 3.979082], [7.85496, 7.126125, 5.219731], [7.854835, 7.126198, 16.237531], [5.614138, 8.419864, 15.479676], [5.614149, 5.832544, 14.577424], [7.854792, 7.126222, 13.626086], [5.614167, 8.419848, 12.730171], [5.614238, 5.832492, 11.828872], [7.854851, 7.126188, 10.878929], [3.373563, 4.538832, 9.97763], [5.614297, 5.832458, 9.081715], [7.854941, 7.126136, 8.130377], [3.373591, 4.538816, 7.228125], [5.614255, 5.832483, 6.47027], [-1.10791, 1.951583, 17.48807], [1.132813, 3.245215, 18.728719], [3.37354, 4.538845, 19.471028], [-1.107807, 1.951524, 20.388191], [1.132802, 3.245222, 21.335154], [3.373526, 4.538853, 22.244527], [5.614203, 0.657884, 0.463274], [7.854927, 1.951516, 1.372647], [10.095537, 3.245213, 2.31961], [5.614189, 0.657892, 3.236773], [7.854916, 1.951522, 3.979082], [10.09564, 3.245154, 5.219731], [1.132795, 3.245226, 16.237531], [7.854818, 4.538893, 15.479676], [7.854829, 1.951572, 14.577424], [1.132752, 3.245251, 13.626086], [7.854847, 4.538876, 12.730171], [7.854918, 1.951521, 11.828872], [1.132811, 3.245217, 10.878929], [5.614243, 0.657861, 9.97763], [7.854977, 1.951486, 9.081715], [1.132901, 3.245165, 8.130377], [5.614271, 0.657844, 7.228125], [7.854935, 1.951511, 6.47027], [1.13277, 5.832555, 17.48807], [3.373493, 7.126187, 18.728719], [5.61422, 8.419817, 19.471028], [1.132873, 5.832495, 20.388191], [3.373482, 7.126193, 21.335154], [5.614206, 8.419825, 22.244527], [7.854883, 4.538855, 0.463274], [10.095607, 5.832487, 1.372647], [12.336217, 7.126185, 2.31961], [7.854869, 4.538863, 3.236773], [10.095596, 5.832494, 3.979082], [12.33632, 7.126125, 5.219731], [3.373475, 7.126198, 16.237531], [10.095498, 8.419864, 15.479676], [10.095509, 5.832544, 14.577424], [3.373432, 7.126222, 13.626086], [10.095527, 8.419848, 12.730171], [10.095598, 5.832492, 11.828872], [3.373491, 7.126188, 10.878929], [7.854923, 4.538832, 9.97763], [10.095657, 5.832458, 9.081715], [3.373581, 7.126136, 8.130377], [7.854951, 4.538816, 7.228125], [10.095615, 5.832483, 6.47027]]}}, {"cell": "Σ3(111) tilt boundary with one Rh", "site": "in place of one W, 0.1 Å from site 1, with like sites only 2.49 Å apart, 11 neighbours at 2.48–2.96 Å and the next at 4.21", "energy_from_the_grain_eV": -1.694, "k_mesh": [5, 5, 2], "energy_eV": -994136.6876286214, "stress_GPa": [[3.7679, 0.0016, 0.0015], [0.0016, 3.7698, -0.0008], [0.0015, -0.0008, 1.6493]], "total_site_moment_bohr_magnetons": 0.0, "start_made_by": "relaxation in the learned potential PET-OMat", "start_angstrom": {"symbols": ["W", "W", "W", "W", "W", "W", "W", "W", "W", "W", "W", "W", "W", "W", "W", "W", "W", "W", "W", "W", "W", "W", "W", "W", "W", "W", "W", "W", "W", "W", "W", "W", "W", "W", "W", "W", "W", "W", "W", "W", "W", "W", "W", "W", "W", "W", "W", "Rh", "W", "W", "W", "W", "W", "W", "W", "W", "W", "W", "W", "W", "W", "W", "W", "W", "W", "W", "W", "W", "W", "W", "W", "W", "W", "W", "W", "W", "W", "W", "W", "W", "W", "W", "W", "W", "W", "W", "W", "W", "W", "W", "W", "W", "W", "W", "W", "W"], "cell": [[8.96272, 0.0, 0.0], [4.48136, 7.761943, 0.0], [-2.24068, 1.293657, 22.683283]], "positions": [[3.375009, 1.955124, 17.492542], [5.617015, 3.24862, 18.735982], [7.857049, 4.542045, 19.481818], [3.375948, 1.954583, 20.398333], [5.616613, 3.248537, 21.345339], [7.857224, 4.541944, 22.257693], [1.135272, 0.657081, 0.479769], [3.372197, 1.956748, 1.382951], [5.616733, 3.261528, 2.339586], [1.134955, 0.638921, 3.269984], [3.379759, 1.952382, 3.979929], [5.61595, 3.209224, 5.202704], [5.613596, 3.249292, 16.241043], [3.372616, 4.54364, 15.480413], [3.372682, 1.956467, 14.575167], [5.6139, 3.247493, 13.624334], [3.372733, 4.543013, 12.725493], [3.373902, 1.955764, 11.818453], [5.614184, 3.244241, 10.872424], [1.132737, 0.656011, 9.962482], [3.370029, 1.957999, 9.065632], [5.613514, 3.277693, 8.101799], [1.132143, 0.665847, 7.187138], [3.371408, 1.957203, 6.465857], [5.615417, 5.836253, 17.495388], [7.857172, 7.128685, 18.735982], [10.098462, 8.422594, 19.482317], [5.615721, 5.836078, 20.403077], [7.857043, 7.129075, 21.345339], [10.099607, 8.421933, 22.259525], [3.37928, 4.543815, 0.479769], [5.616399, 5.835686, 1.42065], [7.845852, 7.122476, 2.339586], [3.394848, 4.553169, 3.269984], [5.616929, 5.835381, 4.135904], [7.890757, 7.149305, 5.202704], [7.854881, 7.131311, 16.241043], [5.613453, 8.424882, 15.480413], [5.613791, 5.837192, 14.580077], [7.856592, 7.131947, 13.624334], [5.614054, 8.425095, 12.725493], [5.614083, 5.837022, 11.842976], [7.859549, 7.133327, 10.872424], [3.378938, 4.546546, 9.962482], [5.613885, 5.837138, 9.14692], [7.830244, 7.117181, 8.101799], [3.370122, 4.542141, 7.187138], [5.613839, 5.837164, 6.595521], [-1.106341, 1.954795, 17.493372], [1.134637, 3.248604, 18.735719], [3.375502, 4.542948, 19.482355], [-1.105432, 1.953531, 20.402867], [1.134673, 3.248583, 21.345277], [3.37589, 4.543694, 22.259586], [5.616776, 0.66084, 0.474324], [7.86079, 1.956823, 1.383046], [10.09801, 3.248227, 2.334974], [5.616376, 0.661071, 3.225017], [7.853608, 1.952204, 3.980163], [10.096844, 3.2489, 5.208928], [1.13235, 3.249924, 16.240645], [7.854654, 4.543429, 15.480314], [7.855228, 1.956356, 14.575317], [1.132574, 3.249796, 13.623413], [7.855477, 4.542955, 12.725492], [7.854497, 1.955722, 11.818465], [1.132732, 3.249704, 10.870214], [5.613997, 0.662444, 9.961618], [7.858343, 1.958227, 9.065394], [1.132789, 3.249672, 8.132973], [5.613558, 0.662696, 7.229867], [7.855598, 1.957293, 6.466162], [1.134619, 5.836252, 17.493372], [3.375911, 7.129232, 18.73848], [5.615494, 8.422728, 19.482355], [1.136169, 5.836097, 20.402867], [3.375723, 7.12934, 21.355558], [5.615041, 8.422019, 22.259586], [7.853878, 4.543877, 0.479926], [10.097789, 5.831419, 1.383046], [12.350526, 7.122365, 2.339649], [7.837876, 4.553115, 3.270663], [10.098198, 5.839948, 3.980163], [12.304454, 7.148965, 5.202769], [3.37248, 7.131214, 16.242673], [10.095213, 8.424471, 15.47922], [10.095412, 5.836468, 14.575317], [3.371285, 7.131903, 13.62482], [10.095547, 8.424278, 12.726454], [10.095595, 5.837417, 11.818465], [3.368713, 7.133388, 10.872371], [7.849132, 4.546617, 9.962301], [10.095348, 5.832834, 9.065394], [3.397217, 7.116931, 8.101436], [7.856658, 4.542272, 7.186969], [10.094786, 5.835679, 6.466162]]}, "relaxed_by_dft_angstrom": {"symbols": ["W", "W", "W", "W", "W", "W", "W", "W", "W", "W", "W", "W", "W", "W", "W", "W", "W", "W", "W", "W", "W", "W", "W", "W", "W", "W", "W", "W", "W", "W", "W", "W", "W", "W", "W", "W", "W", "W", "W", "W", "W", "W", "W", "W", "W", "W", "W", "Rh", "W", "W", "W", "W", "W", "W", "W", "W", "W", "W", "W", "W", "W", "W", "W", "W", "W", "W", "W", "W", "W", "W", "W", "W", "W", "W", "W", "W", "W", "W", "W", "W", "W", "W", "W", "W", "W", "W", "W", "W", "W", "W", "W", "W", "W", "W", "W", "W"], "cell": [[8.96272, 0.0, 0.0], [4.48136, 7.761943, 0.0], [-2.24068, 1.293657, 22.683283]], "positions": [[3.375486, 1.954849, 17.493916], [5.616556, 3.249678, 18.738193], [7.856875, 4.542146, 19.486236], [3.375545, 1.954815, 20.39984], [5.616322, 3.248795, 21.350385], [7.857024, 4.54206, 22.263121], [1.134832, 0.656301, 0.483598], [3.373473, 1.956011, 1.391918], [5.616235, 3.256875, 2.344991], [1.134745, 0.635931, 3.26814], [3.377069, 1.953935, 3.995873], [5.615319, 3.232444, 5.197883], [5.614235, 3.247248, 16.241504], [3.37377, 4.543273, 15.483265], [3.37179, 1.956983, 14.57358], [5.614343, 3.248913, 13.62159], [3.37214, 4.542451, 12.725398], [3.373999, 1.955707, 11.816878], [5.614217, 3.240412, 10.869506], [1.132882, 0.65388, 9.959257], [3.369596, 1.95825, 9.060646], [5.614273, 3.280095, 8.097366], [1.132969, 0.667687, 7.156774], [3.376831, 1.954072, 6.470134], [5.614769, 5.836627, 17.495357], [7.856026, 7.128554, 18.738193], [10.097179, 8.423335, 19.488719], [5.615905, 5.835971, 20.405709], [7.856674, 7.129198, 21.350385], [10.099203, 8.422167, 22.262515], [3.379735, 4.544586, 0.483598], [5.616193, 5.835805, 1.425523], [7.849633, 7.125234, 2.344991], [3.397332, 4.554847, 3.26814], [5.615914, 5.835966, 4.131559], [7.870333, 7.138243, 5.197883], [7.85697, 7.131779, 16.241504], [5.614347, 8.424066, 15.483265], [5.61418, 5.836967, 14.577625], [7.855582, 7.130853, 13.62159], [5.614243, 8.425889, 12.725398], [5.6142, 5.836956, 11.833949], [7.862881, 7.135213, 10.869506], [3.380856, 4.547485, 9.959257], [5.614255, 5.836924, 9.143844], [7.828543, 7.115323, 8.097366], [3.368943, 4.540507, 7.156774], [5.614512, 5.836776, 6.611276], [-1.107851, 1.954334, 17.494694], [1.134184, 3.248865, 18.737346], [3.375219, 4.541851, 19.488787], [-1.105958, 1.954562, 20.404828], [1.134462, 3.248705, 21.350233], [3.375306, 4.544062, 22.262786], [5.616127, 0.661215, 0.480137], [7.858946, 1.956094, 1.391993], [10.097557, 3.248488, 2.33583], [5.616248, 0.661145, 3.239285], [7.855443, 1.953801, 3.995758], [10.0968, 3.248925, 5.197487], [1.133071, 3.249508, 16.240741], [7.854916, 4.543278, 15.483051], [7.856642, 1.956891, 14.573306], [1.132787, 3.249672, 13.623471], [7.856359, 4.542444, 12.725388], [7.85457, 1.955631, 11.81678], [1.13287, 3.249624, 10.868492], [5.614276, 0.662283, 9.949402], [7.859171, 1.958169, 9.060687], [1.132914, 3.249599, 8.132145], [5.614393, 0.662216, 7.208822], [7.851773, 1.954125, 6.469949], [1.134264, 5.837791, 17.494694], [3.376051, 7.129152, 18.740001], [5.616303, 8.423522, 19.488787], [1.135012, 5.836036, 20.404828], [3.37549, 7.129475, 21.358347], [5.614432, 8.422341, 22.262786], [7.852599, 4.544615, 0.483865], [10.097498, 5.83338, 1.391993], [12.345435, 7.125304, 2.344785], [7.83495, 4.554805, 3.268739], [10.097732, 5.83756, 3.995758], [12.323279, 7.138096, 5.19766], [3.37177, 7.131623, 16.243172], [10.095678, 8.424202, 15.477681], [10.095656, 5.834976, 14.573306], [3.372926, 7.130956, 13.62197], [10.095611, 8.424241, 12.729045], [10.095711, 5.837401, 11.81678], [3.365531, 7.135225, 10.869712], [7.847699, 4.547445, 9.959232], [10.095813, 5.832147, 9.060687], [3.400081, 7.115278, 8.097146], [7.859989, 4.540349, 7.156983], [10.095617, 5.840576, 6.469949]]}}, {"cell": "Σ3(111) tilt boundary with one Rh", "site": "in place of one W, 0.0 Å from site 3, 14 neighbours at 2.88–3.24 Å and the next at 4.48", "energy_from_the_grain_eV": -1.336, "k_mesh": [5, 5, 2], "energy_eV": -994136.3342439408, "stress_GPa": [[3.5239, 0.003, -0.0057], [0.003, 3.5274, 0.0033], [-0.0057, 0.0033, 1.4761]], "total_site_moment_bohr_magnetons": 0.0, "start_made_by": "relaxation in the learned potential PET-OMat", "start_angstrom": {"symbols": ["W", "W", "W", "W", "W", "W", "W", "W", "W", "W", "W", "W", "W", "W", "W", "W", "W", "W", "W", "W", "W", "W", "W", "W", "W", "W", "W", "W", "W", "W", "W", "W", "W", "W", "W", "W", "W", "W", "W", "W", "W", "W", "W", "W", "W", "W", "W", "W", "W", "W", "W", "W", "W", "W", "W", "W", "W", "W", "W", "Rh", "W", "W", "W", "W", "W", "W", "W", "W", "W", "W", "W", "W", "W", "W", "W", "W", "W", "W", "W", "W", "W", "W", "W", "W", "W", "W", "W", "W", "W", "W", "W", "W", "W", "W", "W", "W"], "cell": [[8.96272, 0.0, 0.0], [4.48136, 7.761943, 0.0], [-2.24068, 1.293657, 22.683283]], "positions": [[3.375033, 1.95511, 17.493608], [5.616505, 3.248054, 18.735858], [7.857124, 4.542002, 19.479893], [3.376154, 1.954464, 20.397446], [5.616564, 3.248194, 21.344913], [7.857533, 4.541766, 22.248482], [1.135567, 0.664808, 0.477152], [3.37679, 1.954096, 1.383501], [5.617033, 3.25216, 2.331172], [1.135212, 0.663268, 3.263938], [3.387684, 1.947806, 3.976386], [5.615307, 3.241753, 5.224336], [5.613475, 3.250093, 16.242799], [3.372658, 4.543729, 15.482616], [3.373103, 1.956224, 14.580563], [5.613695, 3.250053, 13.62789], [3.373436, 4.543637, 12.731789], [3.373087, 1.956234, 11.8283], [5.613796, 3.251873, 10.878068], [1.132488, 0.666438, 9.973458], [3.373845, 1.955795, 9.080085], [5.613637, 3.253814, 8.129841], [1.131753, 0.664839, 7.21084], [3.38412, 1.949864, 6.48331], [5.615556, 5.836173, 17.493771], [7.857407, 7.129411, 18.735858], [10.097958, 8.422885, 19.479809], [5.616469, 5.835646, 20.396922], [7.857316, 7.129289, 21.344913], [10.100029, 8.42169, 22.255008], [3.372735, 4.539697, 0.477152], [5.616654, 5.83554, 1.386625], [7.854115, 7.1269, 2.331172], [3.373891, 4.540774, 3.263938], [5.616838, 5.835433, 3.988922], [7.862265, 7.133599, 5.224336], [7.854126, 7.131015, 16.242799], [5.613396, 8.424801, 15.482616], [5.613679, 5.837257, 14.580526], [7.854271, 7.130845, 13.62789], [5.613866, 8.424174, 12.731789], [5.613928, 5.837112, 11.827061], [7.852746, 7.129847, 10.878068], [3.369784, 4.541547, 9.973458], [5.613661, 5.837267, 9.077741], [7.850985, 7.129015, 8.129841], [3.3708, 4.542983, 7.21084], [5.613178, 5.837546, 6.471945], [-1.106425, 1.955005, 17.493845], [1.135594, 3.248051, 18.736099], [3.375877, 4.542171, 19.47969], [-1.105172, 1.953905, 20.39688], [1.135223, 3.248266, 21.345087], [3.376233, 4.543836, 22.255017], [5.616926, 0.660753, 0.473157], [7.85651, 1.954014, 1.383048], [10.098231, 3.248099, 2.335051], [5.616599, 0.660942, 3.247598], [7.846664, 1.947431, 3.975537], [10.099858, 3.24716, 5.221412], [1.132075, 3.250083, 16.243255], [7.854172, 4.543708, 15.482704], [7.854327, 1.956235, 14.580505], [1.132305, 3.249951, 13.627738], [7.854296, 4.543636, 12.731827], [7.854799, 1.956195, 11.828241], [1.132465, 3.249858, 10.883516], [5.613855, 0.662526, 9.976981], [7.853817, 1.955802, 9.080468], [1.13219, 3.250018, 8.124444], [5.613504, 0.662727, 7.226677], [7.84257, 1.949934, 6.483048], [1.134395, 5.83622, 17.493845], [3.376098, 7.129124, 18.735765], [5.616355, 8.422792, 19.47969], [1.135976, 5.835685, 20.39688], [3.375931, 7.12922, 21.346216], [5.61509, 8.421651, 22.255017], [7.860912, 4.539816, 0.477384], [10.098081, 5.83653, 1.383048], [12.342601, 7.126941, 2.330818], [7.859461, 4.540653, 3.264242], [10.098859, 5.848348, 3.975537], [12.33167, 7.133251, 5.224166], [3.372816, 7.13102, 16.24267], [10.094824, 8.424695, 15.482632], [10.095066, 5.83731, 14.580505], [3.373114, 7.130847, 13.627876], [10.095184, 8.424487, 12.73152], [10.095337, 5.83692, 11.828241], [3.375009, 7.129753, 10.877993], [7.857777, 4.541626, 9.973459], [10.095185, 5.837967, 9.080468], [3.376453, 7.12892, 8.129918], [7.855711, 4.542819, 7.211213], [10.094645, 5.850642, 6.483048]]}, "relaxed_by_dft_angstrom": {"symbols": ["W", "W", "W", "W", "W", "W", "W", "W", "W", "W", "W", "W", "W", "W", "W", "W", "W", "W", "W", "W", "W", "W", "W", "W", "W", "W", "W", "W", "W", "W", "W", "W", "W", "W", "W", "W", "W", "W", "W", "W", "W", "W", "W", "W", "W", "W", "W", "W", "W", "W", "W", "W", "W", "W", "W", "W", "W", "W", "W", "Rh", "W", "W", "W", "W", "W", "W", "W", "W", "W", "W", "W", "W", "W", "W", "W", "W", "W", "W", "W", "W", "W", "W", "W", "W", "W", "W", "W", "W", "W", "W", "W", "W", "W", "W", "W", "W"], "cell": [[8.96272, 0.0, 0.0], [4.48136, 7.761943, 0.0], [-2.24068, 1.293657, 22.683283]], "positions": [[3.374332, 1.955515, 17.495336], [5.614995, 3.247249, 18.735999], [7.857081, 4.542028, 19.490234], [3.376284, 1.954388, 20.399922], [5.613181, 3.246252, 21.350057], [7.857352, 4.541871, 22.255639], [1.135285, 0.666978, 0.486504], [3.376089, 1.954501, 1.389832], [5.616657, 3.255188, 2.338025], [1.135035, 0.666626, 3.286582], [3.387795, 1.947743, 3.98153], [5.615096, 3.235972, 5.224052], [5.614616, 3.250188, 16.241919], [3.372537, 4.543208, 15.479561], [3.373822, 1.95581, 14.580333], [5.613842, 3.252071, 13.624668], [3.372337, 4.542859, 12.730069], [3.37581, 1.954662, 11.822881], [5.613927, 3.251426, 10.875631], [1.132619, 0.668557, 9.964733], [3.373975, 1.955722, 9.073743], [5.614178, 3.256639, 8.121944], [1.13307, 0.667638, 7.188119], [3.38485, 1.949443, 6.479103], [5.615468, 5.836223, 17.492829], [7.857349, 7.131121, 18.735999], [10.09984, 8.421799, 19.486253], [5.617927, 5.834804, 20.396708], [7.857306, 7.13319, 21.350057], [10.100109, 8.421644, 22.257894], [3.370715, 4.538856, 0.486504], [5.616442, 5.835661, 1.393011], [7.851305, 7.125712, 2.338025], [3.370894, 4.539249, 3.286582], [5.616375, 5.8357, 3.993782], [7.867166, 7.136672, 5.224052], [7.854615, 7.12998, 16.241919], [5.613786, 8.425167, 15.479561], [5.613553, 5.837329, 14.577882], [7.852597, 7.129708, 13.624668], [5.613989, 8.425514, 12.730069], [5.613922, 5.837116, 11.815555], [7.853198, 7.129957, 10.875631], [3.368014, 4.540375, 9.964733], [5.613999, 5.837071, 9.069187], [7.848809, 7.127133, 8.121944], [3.369036, 4.540444, 7.188119], [5.614337, 5.836876, 6.463749], [-1.106764, 1.955863, 17.494608], [1.13689, 3.247303, 18.73683], [3.375988, 4.544113, 19.486391], [-1.105497, 1.955649, 20.397389], [1.138625, 3.246301, 21.350354], [3.376017, 4.544394, 22.257701], [5.616618, 0.660931, 0.480613], [7.857161, 1.954485, 1.38991], [10.098076, 3.248189, 2.34032], [5.616349, 0.661087, 3.256381], [7.844961, 1.948052, 3.98152], [10.094231, 3.250409, 5.225692], [1.131921, 3.250172, 16.242159], [7.855371, 4.543015, 15.47853], [7.853899, 1.955447, 14.579664], [1.13263, 3.249763, 13.622466], [7.855446, 4.542972, 12.730031], [7.852013, 1.954671, 11.822883], [1.132559, 3.249804, 10.877505], [5.614045, 0.662417, 9.970691], [7.854236, 1.955551, 9.073598], [1.132843, 3.24964, 8.121759], [5.614036, 0.662421, 7.216814], [7.843408, 1.949162, 6.47906], [1.133483, 5.836084, 17.494608], [3.375929, 7.129222, 18.737999], [5.614728, 8.421725, 19.486391], [1.134302, 5.835094, 20.397389], [3.375852, 7.129267, 21.355017], [5.6145, 8.42156, 22.257701], [7.862562, 4.538863, 0.486304], [10.097999, 5.83573, 1.38991], [12.344497, 7.125846, 2.338142], [7.861747, 4.539334, 3.286041], [10.09747, 5.849512, 3.98152], [12.325456, 7.136839, 5.224437], [3.373356, 7.130708, 16.243556], [10.095524, 8.424291, 15.479472], [10.095535, 5.838074, 14.579664], [3.375179, 7.129655, 13.624461], [10.095168, 8.424496, 12.730845], [10.095264, 5.840095, 11.822883], [3.374642, 7.129965, 10.875956], [7.860057, 4.540309, 9.964571], [10.095613, 5.83773, 9.073598], [3.379319, 7.127265, 8.121866], [7.859806, 4.540455, 7.18783], [10.095732, 5.850302, 6.47906]]}}, {"cell": "Σ3(111) tilt boundary with one Rh", "site": "interstitial, 11 neighbours at 2.34–2.89 Å and the next at 3.96", "energy_from_the_grain_eV": -1.282, "k_mesh": [5, 5, 2], "energy_eV": -1004533.4036680326, "stress_GPa": [[1.776, 0.0047, -0.0111], [0.0047, 1.7815, 0.0064], [-0.0111, 0.0064, -3.3762]], "total_site_moment_bohr_magnetons": 0.0, "start_made_by": "relaxation in the learned potential PET-OMat", "start_angstrom": {"symbols": ["W", "W", "W", "W", "W", "W", "W", "W", "W", "W", "W", "W", "W", "W", "W", "W", "W", "W", "W", "W", "W", "W", "W", "W", "W", "W", "W", "W", "W", "W", "W", "W", "W", "W", "W", "W", "W", "W", "W", "W", "W", "W", "W", "W", "W", "W", "W", "W", "W", "W", "W", "W", "W", "W", "W", "W", "W", "W", "W", "W", "W", "W", "W", "W", "W", "W", "W", "W", "W", "W", "W", "W", "W", "W", "W", "W", "W", "W", "W", "W", "W", "W", "W", "W", "W", "W", "W", "W", "W", "W", "W", "W", "W", "W", "W", "W", "Rh"], "cell": [[8.96272, 0.0, 0.0], [4.48136, 7.761943, 0.0], [-2.24068, 1.293657, 22.683283]], "positions": [[3.366602, 1.957399, 17.487565], [5.610323, 3.250118, 18.721127], [7.847846, 4.54201, 19.442518], [3.370329, 1.956174, 20.365009], [5.610444, 3.250049, 21.310027], [7.843383, 4.538899, 22.197856], [1.1318, 0.661166, 0.432419], [3.369867, 1.939021, 1.332431], [5.629528, 3.23903, 2.246794], [1.130477, 0.66193, 3.226335], [3.370242, 1.968604, 3.960993], [5.695355, 3.201025, 5.220934], [5.604964, 3.253213, 16.245089], [3.363358, 4.547404, 15.508909], [3.362881, 1.959427, 14.604511], [5.605652, 3.252816, 13.655486], [3.363199, 4.547497, 12.785827], [3.363098, 1.951575, 11.872221], [5.612783, 3.248698, 10.930964], [1.125392, 0.664866, 10.01652], [3.363094, 1.943995, 9.131155], [5.62076, 3.244093, 8.211672], [1.12493, 0.665131, 7.247387], [3.362819, 1.97249, 6.497018], [5.60799, 5.839598, 17.487565], [7.847439, 7.133147, 18.718396], [10.091633, 8.428363, 19.442518], [5.610916, 5.836982, 20.365009], [7.842286, 7.136122, 21.30474], [10.092095, 8.433784, 22.197856], [3.369708, 4.543738, 0.312711], [5.625539, 5.84596, 1.332431], [7.851036, 7.131071, 2.307458], [3.370299, 4.543396, 2.89354], [5.600106, 5.830843, 3.960993], [7.847758, 7.132963, 5.222434], [7.844348, 7.134932, 16.241818], [5.603549, 8.428658, 15.49997], [5.604374, 5.841806, 14.604511], [7.844312, 7.134953, 13.649075], [5.604088, 8.428347, 12.761946], [5.611282, 5.845544, 11.872221], [7.844453, 7.134871, 10.912555], [3.362745, 4.547758, 10.131631], [5.617844, 5.849337, 9.131155], [7.844519, 7.134833, 8.151935], [3.362072, 4.548146, 7.573889], [5.59303, 5.835328, 6.497018], [-1.11444, 1.958032, 17.48695], [1.129262, 3.246073, 18.720349], [3.372694, 4.542014, 19.442458], [-1.111539, 1.956359, 20.365205], [1.129004, 3.240022, 21.305175], [3.377922, 4.538995, 22.197703], [5.608089, 0.661036, 0.431955], [7.851197, 1.95635, 1.346718], [10.073698, 3.239296, 2.24726], [5.608278, 0.661793, 3.225998], [7.850647, 1.956666, 3.970139], [9.999416, 3.198852, 5.225298], [1.120567, 3.253607, 16.244809], [7.843558, 4.547558, 15.499643], [7.844432, 1.960254, 14.601732], [1.120206, 3.252906, 13.655341], [7.844275, 4.54781, 12.761846], [7.844558, 1.960182, 11.865839], [1.113185, 3.248652, 10.930703], [5.600675, 0.664997, 10.016865], [7.844346, 1.960304, 9.116426], [1.104557, 3.244133, 8.211886], [5.600657, 0.665568, 7.247154], [7.84422, 1.960378, 6.490072], [1.125256, 5.839573, 17.480053], [3.373296, 7.132853, 18.720349], [5.610316, 8.42475, 19.451271], [1.129131, 5.837336, 20.333547], [3.378408, 7.136102, 21.305175], [5.610739, 8.424507, 22.21946], [7.851417, 4.546594, 0.431955], [10.077189, 5.845801, 1.332244], [12.332743, 7.152077, 2.24726], [7.850857, 4.546052, 3.225998], [10.101302, 5.83188, 3.959951], [12.330627, 7.236629, 5.225298], [3.362424, 7.136617, 16.244809], [10.084685, 8.429303, 15.499643], [10.084203, 5.841752, 14.603423], [3.362851, 7.13728, 13.655341], [10.084825, 8.428557, 12.761846], [10.077648, 5.845535, 11.872085], [3.363023, 7.145487, 10.930703], [7.844279, 4.551034, 10.016865], [10.070772, 5.849505, 9.131346], [3.362624, 7.155219, 8.211886], [7.843775, 4.550764, 7.247154], [10.096275, 5.834782, 6.49626], [3.365501, 4.546167, 5.227151]]}, "relaxed_by_dft_angstrom": {"symbols": ["W", "W", "W", "W", "W", "W", "W", "W", "W", "W", "W", "W", "W", "W", "W", "W", "W", "W", "W", "W", "W", "W", "W", "W", "W", "W", "W", "W", "W", "W", "W", "W", "W", "W", "W", "W", "W", "W", "W", "W", "W", "W", "W", "W", "W", "W", "W", "W", "W", "W", "W", "W", "W", "W", "W", "W", "W", "W", "W", "W", "W", "W", "W", "W", "W", "W", "W", "W", "W", "W", "W", "W", "W", "W", "W", "W", "W", "W", "W", "W", "W", "W", "W", "W", "W", "W", "W", "W", "W", "W", "W", "W", "W", "W", "W", "W", "Rh"], "cell": [[8.96272, 0.0, 0.0], [4.48136, 7.761943, 0.0], [-2.24068, 1.293657, 22.683283]], "positions": [[3.366024, 1.95763, 17.487453], [5.609516, 3.250584, 18.718785], [7.849066, 4.543577, 19.432335], [3.370977, 1.958065, 20.354307], [5.609513, 3.250586, 21.304869], [7.843021, 4.540295, 22.18854], [1.128413, 0.663121, 0.425191], [3.368674, 1.936098, 1.321882], [5.620374, 3.244316, 2.23827], [1.128662, 0.662978, 3.20699], [3.368138, 1.955495, 3.955763], [5.676372, 3.211985, 5.222259], [5.605846, 3.252703, 16.247844], [3.364782, 4.546582, 15.517386], [3.363033, 1.957349, 14.614169], [5.604256, 3.253621, 13.660703], [3.364711, 4.546623, 12.791673], [3.36379, 1.951623, 11.875703], [5.61396, 3.248018, 10.938873], [1.12435, 0.665467, 10.024579], [3.36403, 1.940885, 9.142121], [5.614475, 3.247721, 8.219306], [1.125559, 0.66477, 7.264822], [3.364442, 1.951244, 6.503411], [5.607501, 5.839982, 17.487453], [7.844078, 7.135088, 18.712491], [10.090887, 8.426523, 19.432335], [5.609601, 5.835475, 20.354307], [7.843072, 7.135669, 21.300518], [10.090706, 8.433399, 22.18854], [3.368745, 4.544294, 0.329709], [5.627474, 5.848453, 1.321882], [7.849899, 7.131727, 2.281782], [3.368699, 4.544321, 2.888113], [5.610407, 5.83922, 3.955763], [7.84763, 7.133037, 5.227371], [7.847509, 7.133107, 16.24442], [5.604574, 8.428066, 15.512667], [5.606249, 5.842713, 14.614169], [7.845265, 7.134403, 13.657903], [5.603653, 8.428598, 12.772616], [5.611587, 5.84492, 11.875703], [7.845131, 7.13448, 10.932345], [3.36414, 4.546953, 10.113997], [5.621006, 5.850082, 9.142121], [7.845568, 7.134228, 8.180211], [3.363896, 4.547094, 7.570509], [5.612241, 5.844546, 6.503411], [-1.114657, 1.958159, 17.489726], [1.128298, 3.243826, 18.711328], [3.369737, 4.543721, 19.432404], [-1.114391, 1.958005, 20.35486], [1.12781, 3.242529, 21.299974], [3.375829, 4.540204, 22.188615], [5.608953, 0.663058, 0.425012], [7.849793, 1.95716, 1.338174], [10.079495, 3.244418, 2.238262], [5.607686, 0.662835, 3.207099], [7.849436, 1.957366, 3.962964], [10.019097, 3.211881, 5.223312], [1.121665, 3.255525, 16.24305], [7.844342, 4.546794, 15.509879], [7.845568, 1.959599, 14.609415], [1.1233, 3.253837, 13.658979], [7.844309, 4.545823, 12.771577], [7.845108, 1.959864, 11.871099], [1.113681, 3.248031, 10.939112], [5.603563, 0.665629, 10.024051], [7.845555, 1.959607, 9.124226], [1.113697, 3.247698, 8.21948], [5.603274, 0.665011, 7.264616], [7.845956, 1.959375, 6.493081], [1.12494, 5.839755, 17.474065], [3.37476, 7.134812, 18.711328], [5.609186, 8.425403, 19.440626], [1.128246, 5.837847, 20.325073], [3.375639, 7.135883, 21.299974], [5.609435, 8.425259, 22.19454], [7.850099, 4.544835, 0.425012], [10.072638, 5.848428, 1.321779], [12.331206, 7.144495, 2.238262], [7.849657, 4.546043, 3.207099], [10.088439, 5.839305, 3.955136], [12.329184, 7.21307, 5.223312], [3.361311, 7.134707, 16.24305], [10.085738, 8.429006, 15.509879], [10.083669, 5.842059, 14.609293], [3.363591, 7.134135, 13.658979], [10.086563, 8.429521, 12.771577], [10.07872, 5.844917, 11.874537], [3.363809, 7.145368, 10.939112], [7.845177, 4.548217, 10.024051], [10.069725, 5.85011, 9.141788], [3.364106, 7.14552, 8.21948], [7.845567, 4.548776, 7.264616], [10.079614, 5.844401, 6.502491], [3.366549, 4.545562, 5.229822]]}}, {"cell": "clean Σ5(310) tilt boundary", "k_mesh": [4, 3, 2], "energy_eV": -1122879.6833611936, "stress_GPa": [[5.3505, -0.0, -0.0], [-0.0, 3.3657, -0.0], [-0.0, -0.0, 0.2856]], "total_site_moment_bohr_magnetons": 0.0, "start_made_by": "relaxation in the learned potential PET-OMat", "start_angstrom": {"symbols": ["W", "W", "W", "W", "W", "W", "W", "W", "W", "W", "W", "W", "W", "W", "W", "W", "W", "W", "W", "W", "W", "W", "W", "W", "W", "W", "W", "W", "W", "W", "W", "W", "W", "W", "W", "W", "W", "W", "W", "W", "W", "W", "W", "W", "W", "W", "W", "W", "W", "W", "W", "W", "W", "W", "W", "W", "W", "W", "W", "W", "W", "W", "W", "W", "W", "W", "W", "W", "W", "W", "W", "W", "W", "W", "W", "W", "W", "W", "W", "W", "W", "W", "W", "W", "W", "W", "W", "W", "W", "W", "W", "W", "W", "W", "W", "W", "W", "W", "W", "W", "W", "W", "W", "W", "W", "W", "W", "W"], "cell": [[9.5064, 0.0, 0.0], [0.0, 10.020625, -0.0], [0.0, 0.0, 18.675206]], "positions": [[2.373036, 4.049415, 14.532093], [3.667235, 2.016267, 15.774028], [3.725442, 5.015273, 16.673245], [2.123932, 3.023642, 17.701114], [0.545757, 0.999343, 0.038928], [3.714557, 4.023416, 1.012449], [2.123932, 1.999118, 2.02547], [2.141042, 5.017799, 3.053339], [3.667235, 3.006492, 3.952556], [1.078836, 2.016267, 13.290159], [2.605029, 0.00496, 12.390942], [2.622139, 3.023642, 11.363073], [1.031514, 0.999343, 10.350052], [8.953514, 9.033728, 9.376531], [2.622139, 1.999118, 8.363511], [1.020629, 0.007487, 7.335642], [1.078836, 3.006492, 6.436425], [2.373036, 0.973344, 5.19449], [3.957436, 9.059728, 14.532093], [5.251635, 7.02658, 15.774028], [5.309842, 0.00496, 16.673245], [3.708332, 8.033954, 17.701114], [2.130157, 6.009656, 0.038928], [5.298957, 9.033728, 1.012449], [3.708332, 7.00943, 2.02547], [3.725442, 0.007487, 3.053339], [5.251635, 8.016805, 3.952556], [2.663236, 7.02658, 13.290159], [4.189429, 5.015273, 12.390942], [4.206539, 8.033954, 11.363073], [2.615914, 6.009656, 10.350052], [1.031514, 4.023416, 9.376531], [4.206539, 7.00943, 8.363511], [2.605029, 5.017799, 7.335642], [2.663236, 8.016805, 6.436425], [3.957436, 5.983657, 5.19449], [5.541836, 4.049415, 14.532093], [6.836035, 2.016267, 15.774028], [6.894242, 5.015273, 16.673245], [5.292732, 3.023642, 17.701114], [3.714557, 0.999343, 0.038928], [6.883357, 4.023416, 1.012449], [5.292732, 1.999118, 2.02547], [5.309842, 5.017799, 3.053339], [6.836035, 3.006492, 3.952556], [4.247636, 2.016267, 13.290159], [5.773829, 0.00496, 12.390942], [5.790939, 3.023642, 11.363073], [4.200314, 0.999343, 10.350052], [2.615914, 9.033728, 9.376531], [5.790939, 1.999118, 8.363511], [4.189429, 0.007487, 7.335642], [4.247636, 3.006492, 6.436425], [5.541836, 0.973344, 5.19449], [7.126236, 9.059728, 14.532093], [8.420435, 7.02658, 15.774028], [8.478642, 0.00496, 16.673245], [6.877132, 8.033954, 17.701114], [5.298957, 6.009656, 0.038928], [8.467757, 9.033728, 1.012449], [6.877132, 7.00943, 2.02547], [6.894242, 0.007487, 3.053339], [8.420435, 8.016805, 3.952556], [5.832036, 7.02658, 13.290159], [7.358229, 5.015273, 12.390942], [7.375339, 8.033954, 11.363073], [5.784714, 6.009656, 10.350052], [4.200314, 4.023416, 9.376531], [7.375339, 7.00943, 8.363511], [5.773829, 5.017799, 7.335642], [5.832036, 8.016805, 6.436425], [7.126236, 5.983657, 5.19449], [8.710636, 4.049415, 14.532093], [0.498435, 2.016267, 15.774028], [0.556642, 5.015273, 16.673245], [8.461532, 3.023642, 17.701114], [6.883357, 0.999343, 0.038928], [0.545757, 4.023416, 1.012449], [8.461532, 1.999118, 2.02547], [8.478642, 5.017799, 3.053339], [0.498435, 3.006492, 3.952556], [7.416436, 2.016267, 13.290159], [8.942629, 0.00496, 12.390942], [8.959739, 3.023642, 11.363073], [7.369114, 0.999343, 10.350052], [5.784714, 9.033728, 9.376531], [8.959739, 1.999118, 8.363511], [7.358229, 0.007487, 7.335642], [7.416436, 3.006492, 6.436425], [8.710636, 0.973344, 5.19449], [0.788636, 9.059728, 14.532093], [2.082835, 7.02658, 15.774028], [2.141042, 0.00496, 16.673245], [0.539532, 8.033954, 17.701114], [8.467757, 6.009656, 0.038928], [2.130157, 9.033728, 1.012449], [0.539532, 7.00943, 2.02547], [0.556642, 0.007487, 3.053339], [2.082835, 8.016805, 3.952556], [9.000836, 7.02658, 13.290159], [1.020629, 5.015273, 12.390942], [1.037739, 8.033954, 11.363073], [8.953514, 6.009656, 10.350052], [7.369114, 4.023416, 9.376531], [1.037739, 7.00943, 8.363511], [8.942629, 5.017799, 7.335642], [9.000836, 8.016805, 6.436425], [0.788636, 5.983657, 5.19449]]}, "relaxed_by_dft_angstrom": {"symbols": ["W", "W", "W", "W", "W", "W", "W", "W", "W", "W", "W", "W", "W", "W", "W", "W", "W", "W", "W", "W", "W", "W", "W", "W", "W", "W", "W", "W", "W", "W", "W", "W", "W", "W", "W", "W", "W", "W", "W", "W", "W", "W", "W", "W", "W", "W", "W", "W", "W", "W", "W", "W", "W", "W", "W", "W", "W", "W", "W", "W", "W", "W", "W", "W", "W", "W", "W", "W", "W", "W", "W", "W", "W", "W", "W", "W", "W", "W", "W", "W", "W", "W", "W", "W", "W", "W", "W", "W", "W", "W", "W", "W", "W", "W", "W", "W", "W", "W", "W", "W", "W", "W", "W", "W", "W", "W", "W", "W"], "cell": [[9.5064, 0.0, 0.0], [0.0, 10.020625, 0.0], [0.0, 0.0, 18.675206]], "positions": [[2.373036, 4.037517, 14.532093], [3.594431, 2.003115, 15.765223], [3.662428, 5.007804, 16.67887], [2.076861, 3.022158, 17.704202], [0.490946, 1.002311, 0.036377], [3.659746, 4.020448, 1.015001], [2.076861, 2.000601, 2.022382], [2.078028, 5.025268, 3.047714], [3.594431, 3.019645, 3.961361], [1.15164, 2.003115, 13.298964], [2.668043, -0.002508, 12.385317], [2.66921, 3.022158, 11.359985], [1.086325, 1.002311, 10.352604], [9.008325, 9.030761, 9.37398], [2.66921, 2.000601, 8.366599], [1.083643, 0.014955, 7.341267], [1.15164, 3.019645, 6.42762], [2.373036, 0.985242, 5.19449], [3.957436, 9.047829, 14.532093], [5.178831, 7.013427, 15.765223], [5.246828, -0.002508, 16.67887], [3.661261, 8.032471, 17.704202], [2.075346, 6.012623, 0.036377], [5.244146, 9.030761, 1.015001], [3.661261, 7.010914, 2.022382], [3.662428, 0.014955, 3.047714], [5.178831, 8.029957, 3.961361], [2.73604, 7.013427, 13.298964], [4.252443, 5.007804, 12.385317], [4.25361, 8.032471, 11.359985], [2.670725, 6.012623, 10.352604], [1.086325, 4.020448, 9.37398], [4.25361, 7.010914, 8.366599], [2.668043, 5.025268, 7.341267], [2.73604, 8.029957, 6.42762], [3.957436, 5.995555, 5.19449], [5.541836, 4.037517, 14.532093], [6.763231, 2.003115, 15.765223], [6.831228, 5.007804, 16.67887], [5.245661, 3.022158, 17.704202], [3.659746, 1.002311, 0.036377], [6.828546, 4.020448, 1.015001], [5.245661, 2.000601, 2.022382], [5.246828, 5.025268, 3.047714], [6.763231, 3.019645, 3.961361], [4.32044, 2.003115, 13.298964], [5.836843, -0.002508, 12.385317], [5.83801, 3.022158, 11.359985], [4.255125, 1.002311, 10.352604], [2.670725, 9.030761, 9.37398], [5.83801, 2.000601, 8.366599], [4.252443, 0.014955, 7.341267], [4.32044, 3.019645, 6.42762], [5.541836, 0.985242, 5.19449], [7.126236, 9.047829, 14.532093], [8.347631, 7.013427, 15.765223], [8.415628, -0.002508, 16.67887], [6.830061, 8.032471, 17.704202], [5.244146, 6.012623, 0.036377], [8.412946, 9.030761, 1.015001], [6.830061, 7.010914, 2.022382], [6.831228, 0.014955, 3.047714], [8.347631, 8.029957, 3.961361], [5.90484, 7.013427, 13.298964], [7.421243, 5.007804, 12.385317], [7.42241, 8.032471, 11.359985], [5.839525, 6.012623, 10.352604], [4.255125, 4.020448, 9.37398], [7.42241, 7.010914, 8.366599], [5.836843, 5.025268, 7.341267], [5.90484, 8.029957, 6.42762], [7.126236, 5.995555, 5.19449], [8.710636, 4.037517, 14.532093], [0.425631, 2.003115, 15.765223], [0.493628, 5.007804, 16.67887], [8.414461, 3.022158, 17.704202], [6.828546, 1.002311, 0.036377], [0.490946, 4.020448, 1.015001], [8.414461, 2.000601, 2.022382], [8.415628, 5.025268, 3.047714], [0.425631, 3.019645, 3.961361], [7.48924, 2.003115, 13.298964], [9.005643, -0.002508, 12.385317], [9.00681, 3.022158, 11.359985], [7.423925, 1.002311, 10.352604], [5.839525, 9.030761, 9.37398], [9.00681, 2.000601, 8.366599], [7.421243, 0.014955, 7.341267], [7.48924, 3.019645, 6.42762], [8.710636, 0.985242, 5.19449], [0.788636, 9.047829, 14.532093], [2.010031, 7.013427, 15.765223], [2.078028, -0.002508, 16.67887], [0.492461, 8.032471, 17.704202], [8.412946, 6.012623, 0.036377], [2.075346, 9.030761, 1.015001], [0.492461, 7.010914, 2.022382], [0.493628, 0.014955, 3.047714], [2.010031, 8.029957, 3.961361], [9.07364, 7.013427, 13.298964], [1.083643, 5.007804, 12.385317], [1.08481, 8.032471, 11.359985], [9.008325, 6.012623, 10.352604], [7.423925, 4.020448, 9.37398], [1.08481, 7.010914, 8.366599], [9.005643, 5.025268, 7.341267], [9.07364, 8.029957, 6.42762], [0.788636, 5.995555, 5.19449]]}}, {"cell": "Σ5(310) tilt boundary with one Rh", "site": "in place of one W, 0.1 Å from site 1, with like sites only 2.57 Å apart, 12 neighbours at 2.52–3.26 Å and the next at 3.62", "energy_from_the_grain_eV": -1.232, "k_mesh": [4, 3, 2], "energy_eV": -1118897.8897955753, "stress_GPa": [[5.7365, 0.0467, -0.3731], [0.0467, 3.9085, 0.1417], [-0.3731, 0.1417, 0.7241]], "total_site_moment_bohr_magnetons": 0.0, "start_made_by": "relaxation in the learned potential PET-OMat", "start_angstrom": {"symbols": ["W", "W", "W", "W", "W", "W", "W", "W", "W", "W", "W", "W", "W", "W", "W", "W", "W", "W", "W", "W", "W", "W", "W", "W", "W", "W", "W", "W", "W", "W", "W", "W", "W", "W", "W", "W", "W", "W", "W", "W", "W", "W", "W", "W", "W", "W", "W", "W", "W", "W", "W", "W", "W", "W", "W", "W", "W", "W", "W", "W", "W", "W", "W", "W", "W", "W", "W", "W", "W", "W", "W", "W", "W", "W", "W", "W", "W", "W", "W", "W", "W", "W", "W", "W", "W", "W", "W", "W", "W", "W", "W", "Rh", "W", "W", "W", "W", "W", "W", "W", "W", "W", "W", "W", "W", "W", "W", "W", "W"], "cell": [[9.5064, 0.0, 0.0], [0.0, 10.020625, 0.0], [0.0, 0.0, 18.675206]], "positions": [[2.372149, 4.027759, 14.561728], [3.612572, 1.98968, 15.774565], [3.710832, 4.976314, 16.681887], [2.096609, 3.021264, 17.702122], [0.510912, 1.001315, 0.035448], [3.680597, 4.017909, 1.014128], [2.092454, 2.001276, 2.022335], [2.09084, 5.027048, 3.044183], [3.606398, 3.021011, 3.962662], [1.129512, 2.009508, 13.299665], [2.644195, 0.002099, 12.395369], [2.65137, 3.031207, 11.3663], [1.070119, 1.004159, 10.358424], [8.992995, 9.033343, 9.380575], [2.655421, 2.004054, 8.373591], [1.073774, 0.016941, 7.346815], [1.141027, 3.022601, 6.433365], [2.375498, 0.989384, 5.200246], [3.967185, 9.10091, 14.523884], [5.185118, 7.024219, 15.773815], [5.268074, -0.009654, 16.689526], [3.697626, 8.030067, 17.723701], [2.10041, 6.01709, 0.022937], [5.268327, 9.031615, 1.027497], [3.678688, 7.008814, 2.023891], [3.673253, 0.014838, 3.051179], [5.189737, 8.0288, 3.966219], [2.667791, 7.007378, 13.381148], [4.215361, 5.032352, 12.413282], [4.219116, 8.031894, 11.390792], [2.65075, 6.02112, 10.375843], [1.069878, 4.025177, 9.381889], [4.237467, 7.015761, 8.378576], [2.656394, 5.029068, 7.351953], [2.726085, 8.030913, 6.434171], [3.958866, 5.995974, 5.200096], [5.539164, 4.041509, 14.54319], [6.782456, 2.002743, 15.771457], [6.864322, 5.017481, 16.670552], [5.272826, 3.013646, 17.710207], [3.676189, 0.997632, 0.036851], [6.851094, 4.022023, 1.012026], [5.261535, 2.001001, 2.027043], [5.259235, 5.026472, 3.049749], [6.777368, 3.022421, 3.961037], [4.29802, 2.012962, 13.303243], [5.818503, 0.005198, 12.392016], [5.817276, 3.030037, 11.367298], [4.237543, 1.004769, 10.361245], [2.65494, 9.031693, 9.386266], [5.822959, 2.004472, 8.373538], [4.240903, 0.017471, 7.34823], [4.308277, 3.023342, 6.434958], [5.544169, 0.991654, 5.201616], [7.120999, 9.05127, 14.54174], [8.402632, 7.029468, 15.769903], [8.437613, -0.005198, 16.681683], [6.854122, 8.029254, 17.703679], [5.26653, 6.010185, 0.034163], [8.427011, 9.03379, 1.024754], [6.848488, 7.009642, 2.021437], [6.842613, 0.015854, 3.053186], [8.35992, 8.029937, 3.964224], [5.878644, 7.020622, 13.306467], [7.39545, 5.011787, 12.392283], [7.396238, 8.039233, 11.359344], [5.816042, 6.018405, 10.364117], [4.23725, 4.027005, 9.386076], [7.406244, 7.014409, 8.372756], [5.824307, 5.028713, 7.348969], [5.893335, 8.031845, 6.435314], [7.128357, 5.997587, 5.19882], [8.716133, 4.045723, 14.543145], [0.445689, 1.993516, 15.771158], [0.539656, 5.020221, 16.65522], [8.435679, 3.022411, 17.704277], [6.84931, 1.00079, 0.040079], [0.511635, 4.023185, 1.006753], [8.431587, 2.002395, 2.025107], [8.430633, 5.027576, 3.047959], [0.440171, 3.022158, 3.960047], [7.470114, 2.009218, 13.299991], [8.986847, 0.001567, 12.389226], [8.987466, 3.026826, 11.363624], [7.404801, 1.006945, 10.354656], [5.8191, 9.034021, 9.382605], [8.992957, 2.004236, 8.371603], [7.410103, 0.017005, 7.345797], [7.476999, 3.022822, 6.43379], [8.714332, 0.991242, 5.200141], [0.780282, 9.08395, 14.512401], [2.095352, 7.01144, 15.825534], [2.100234, -0.040213, 16.666872], [0.508952, 8.039706, 17.714988], [8.44006, 6.012951, 0.028298], [2.09305, 9.027632, 1.014595], [0.510059, 7.010942, 2.019855], [0.506055, 0.015637, 3.049967], [2.021612, 8.028322, 3.961891], [9.022008, 7.019252, 13.282259], [1.058759, 5.016971, 12.397658], [1.070125, 8.029752, 11.375119], [8.988328, 6.015684, 10.355803], [7.40575, 4.025548, 9.380742], [1.070831, 7.014123, 8.374893], [8.993856, 5.027899, 7.346453], [9.063741, 8.031186, 6.433783], [0.791655, 5.996287, 5.19845]]}, "relaxed_by_dft_angstrom": {"symbols": ["W", "W", "W", "W", "W", "W", "W", "W", "W", "W", "W", "W", "W", "W", "W", "W", "W", "W", "W", "W", "W", "W", "W", "W", "W", "W", "W", "W", "W", "W", "W", "W", "W", "W", "W", "W", "W", "W", "W", "W", "W", "W", "W", "W", "W", "W", "W", "W", "W", "W", "W", "W", "W", "W", "W", "W", "W", "W", "W", "W", "W", "W", "W", "W", "W", "W", "W", "W", "W", "W", "W", "W", "W", "W", "W", "W", "W", "W", "W", "W", "W", "W", "W", "W", "W", "W", "W", "W", "W", "W", "W", "Rh", "W", "W", "W", "W", "W", "W", "W", "W", "W", "W", "W", "W", "W", "W", "W", "W"], "cell": [[9.5064, 0.0, 0.0], [0.0, 10.020625, 0.0], [0.0, 0.0, 18.675206]], "positions": [[2.359372, 4.04852, 14.572458], [3.607352, 1.985725, 15.768995], [3.702486, 4.974374, 16.692078], [2.084344, 3.015226, 17.698137], [0.504129, 0.998474, 0.036917], [3.671515, 4.014869, 1.016542], [2.084825, 1.997235, 2.023299], [2.086343, 5.025778, 3.038586], [3.598304, 3.018578, 3.965374], [1.136719, 2.016882, 13.298235], [2.646859, 0.004739, 12.391579], [2.659384, 3.031509, 11.365131], [1.077561, 1.006621, 10.355631], [8.999224, 9.033639, 9.380889], [2.663476, 2.00456, 8.372038], [1.078943, 0.018253, 7.346807], [1.149548, 3.022666, 6.433821], [2.37279, 0.985743, 5.201884], [3.979999, 9.111377, 14.508831], [5.170299, 7.022806, 15.771881], [5.261503, -0.01369, 16.694622], [3.687847, 8.029113, 17.722696], [2.094198, 6.011782, 0.022087], [5.260037, 9.02876, 1.028618], [3.672455, 7.005577, 2.026202], [3.664428, 0.013957, 3.050094], [5.175718, 8.026092, 3.97287], [2.66555, 7.016248, 13.360263], [4.218759, 5.032602, 12.421282], [4.231008, 8.032272, 11.388282], [2.658821, 6.018153, 10.372395], [1.078241, 4.02602, 9.380289], [4.247103, 7.016656, 8.379029], [2.661958, 5.029157, 7.352149], [2.733486, 8.030796, 6.434448], [3.95636, 5.991196, 5.197989], [5.531063, 4.034307, 14.548054], [6.778578, 1.998236, 15.772354], [6.861248, 5.017499, 16.670731], [5.262738, 3.013582, 17.70729], [3.668482, 0.995294, 0.035001], [6.844729, 4.020193, 1.011513], [5.25489, 1.999328, 2.029306], [5.255522, 5.022417, 3.052663], [6.774031, 3.016804, 3.957856], [4.299489, 2.018228, 13.300783], [5.825162, 0.007333, 12.39025], [5.826765, 3.030951, 11.368731], [4.244631, 1.008047, 10.358768], [2.661159, 9.033861, 9.384052], [5.831318, 2.004382, 8.371053], [4.247986, 0.01774, 7.347743], [4.315702, 3.02342, 6.434493], [5.545126, 0.989789, 5.201577], [7.122526, 9.062579, 14.539467], [8.384383, 7.024416, 15.773861], [8.433518, -0.011016, 16.685211], [6.844278, 8.025128, 17.702519], [5.25763, 6.006144, 0.035867], [8.420805, 9.031949, 1.025815], [6.840682, 7.006374, 2.025251], [6.835353, 0.015088, 3.050193], [8.350956, 8.027841, 3.969425], [5.893293, 7.020631, 13.307844], [7.404845, 5.012591, 12.400312], [7.406239, 8.038979, 11.363795], [5.823608, 6.018397, 10.368436], [4.246021, 4.029705, 9.387457], [7.414286, 7.014403, 8.373949], [5.829293, 5.02962, 7.35093], [5.900627, 8.030363, 6.436618], [7.124248, 5.990936, 5.196483], [8.714195, 4.039134, 14.54932], [0.441325, 1.982733, 15.772289], [0.555755, 5.035196, 16.647933], [8.42898, 3.020313, 17.70013], [6.843921, 1.000161, 0.037819], [0.505216, 4.023761, 1.005077], [8.425246, 2.000989, 2.025151], [8.425407, 5.024388, 3.049585], [0.43527, 3.018962, 3.961786], [7.474931, 2.010604, 13.301916], [8.992737, 0.005384, 12.384666], [8.993377, 3.028819, 11.364893], [7.410308, 1.006537, 10.352274], [5.827583, 9.034421, 9.38216], [8.999639, 2.004526, 8.370877], [7.416203, 0.018761, 7.343327], [7.484028, 3.027279, 6.433172], [8.708976, 0.988386, 5.197919], [0.775867, 9.107523, 14.499191], [2.113026, 7.053896, 15.820877], [2.095872, -0.042296, 16.673775], [0.496416, 8.033534, 17.717166], [8.435044, 6.011641, 0.029161], [2.08568, 9.021262, 1.013936], [0.503675, 7.008023, 2.022587], [0.497134, 0.013592, 3.049329], [2.011246, 8.026473, 3.967418], [9.035672, 7.017102, 13.292769], [1.063097, 5.013529, 12.392496], [1.076942, 8.031866, 11.375032], [8.994189, 6.01596, 10.358058], [7.413918, 4.026186, 9.382972], [1.079003, 7.013635, 8.374473], [8.998802, 5.0299, 7.347407], [9.071996, 8.029524, 6.433027], [0.791064, 5.992961, 5.199935]]}}, {"cell": "Σ5(310) tilt boundary with one Rh", "site": "in place of one W, 0.2 Å from site 2, 14 neighbours at 2.62–3.42 Å and the next at 4.10", "energy_from_the_grain_eV": -0.902, "k_mesh": [4, 3, 2], "energy_eV": -1118897.5600686462, "stress_GPa": [[5.6856, 0.0, -0.0371], [0.0, 3.7312, 0.0], [-0.0371, 0.0, 0.6744]], "total_site_moment_bohr_magnetons": 0.0, "start_made_by": "relaxation in the learned potential PET-OMat", "start_angstrom": {"symbols": ["W", "W", "W", "W", "W", "W", "W", "W", "W", "W", "W", "W", "W", "W", "W", "W", "W", "W", "W", "W", "W", "W", "W", "W", "W", "W", "W", "W", "W", "W", "W", "W", "W", "W", "W", "W", "W", "W", "W", "W", "W", "W", "W", "W", "W", "W", "W", "W", "W", "W", "W", "W", "W", "W", "W", "W", "W", "W", "W", "W", "W", "W", "W", "W", "W", "W", "W", "W", "W", "W", "W", "Rh", "W", "W", "W", "W", "W", "W", "W", "W", "W", "W", "W", "W", "W", "W", "W", "W", "W", "W", "W", "W", "W", "W", "W", "W", "W", "W", "W", "W", "W", "W", "W", "W", "W", "W", "W", "W"], "cell": [[9.5064, 0.0, 0.0], [0.0, 10.020625, 0.0], [0.0, 0.0, 18.675206]], "positions": [[2.374177, 4.039222, 14.537868], [3.597548, 2.005229, 15.770751], [3.664383, 5.010011, 16.684097], [2.079692, 3.02432, 17.710904], [0.494227, 1.003626, 0.045031], [3.66135, 4.020231, 1.019231], [2.08, 2.0026, 2.030621], [2.078368, 5.031373, 3.055933], [3.597399, 3.029732, 3.968577], [1.150806, 2.005229, 13.304986], [2.667891, -0.000317, 12.388514], [2.668662, 3.02432, 11.364833], [1.086557, 1.004011, 10.357784], [9.007434, 9.033278, 9.378658], [2.668354, 2.0026, 8.36991], [1.080675, 0.018831, 7.343023], [1.150955, 3.029732, 6.431955], [2.374177, 0.992302, 5.200265], [3.958671, 9.05156, 14.537558], [5.180927, 7.016428, 15.770726], [5.249472, -9.1e-05, 16.685893], [3.663556, 8.034459, 17.71123], [2.07621, 6.015074, 0.045781], [5.247319, 9.033278, 1.021872], [3.66273, 7.012708, 2.030824], [3.667679, 0.018831, 3.057507], [5.180152, 8.03146, 3.966289], [2.736, 7.016808, 13.304163], [4.252191, 5.010004, 12.391702], [4.253843, 8.034283, 11.36282], [2.672143, 6.015074, 10.35475], [1.087003, 4.020231, 9.3813], [4.261322, 7.013184, 8.36522], [2.669986, 5.031373, 7.344598], [2.732492, 8.028212, 6.432191], [3.981702, 6.011312, 5.213268], [5.542961, 4.038915, 14.537982], [6.766779, 2.005446, 15.771637], [6.833704, 5.010355, 16.685439], [5.249081, 3.02449, 17.712871], [3.661796, 1.004011, 0.042747], [6.834149, 4.024267, 1.026106], [5.249685, 2.002716, 2.032699], [5.234327, 5.030992, 3.047825], [6.758964, 3.029237, 3.965302], [4.319989, 2.00511, 13.304013], [5.836663, -0.000361, 12.388042], [5.837264, 3.024756, 11.362353], [4.254126, 1.003626, 10.3555], [2.671167, 9.031915, 9.374101], [5.838624, 2.00462, 8.367935], [4.250384, 0.018514, 7.338736], [4.328939, 3.034496, 6.436361], [5.543069, 0.995362, 5.200239], [7.127377, 9.051773, 14.537868], [8.35006, 7.016771, 15.771605], [8.418092, -0.000361, 16.687695], [6.83294, 8.034497, 17.71157], [5.246042, 6.013959, 0.042113], [8.415646, 9.032464, 1.027286], [6.829068, 7.016051, 2.025195], [6.837689, 0.017234, 3.060122], [8.338001, 8.033217, 3.962063], [5.904694, 7.016771, 13.304133], [7.421051, 5.010355, 12.390298], [7.421814, 8.034497, 11.364167], [5.83852, 6.013759, 10.356581], [4.251108, 4.021055, 9.380558], [7.425685, 7.016051, 8.375335], [5.845857, 5.03231, 7.347994], [5.916754, 8.033217, 6.438469], [7.127377, 5.899672, 5.200265], [8.711793, 4.038915, 14.537755], [0.428365, 2.00511, 15.771725], [0.496163, 5.010004, 16.684035], [8.417489, 3.024756, 17.713384], [6.831796, 1.004279, 0.04492], [0.497245, 4.021055, 1.019972], [8.416129, 2.00462, 2.032596], [8.408897, 5.03231, 3.052537], [0.419415, 3.034496, 3.96417], [7.487975, 2.005446, 13.304101], [9.005283, -9.1e-05, 12.389844], [9.005672, 3.02449, 11.362866], [7.422957, 1.004279, 10.355611], [5.839108, 9.032464, 9.373244], [9.005068, 2.002716, 8.367832], [7.417066, 0.017234, 7.340409], [7.49579, 3.029237, 6.43523], [8.711685, 0.995362, 5.200291], [0.789683, 9.05156, 14.538179], [2.012354, 7.016808, 15.771575], [2.080464, -0.000317, 16.687223], [0.49451, 8.034283, 17.712917], [8.416233, 6.013759, 0.043949], [2.077186, 9.031915, 1.02643], [0.487032, 7.013184, 2.035311], [0.49797, 0.018514, 3.061794], [2.015862, 8.028212, 3.968341], [9.073827, 7.016428, 13.305012], [1.083971, 5.010011, 12.391639], [1.084797, 8.034459, 11.364506], [9.008711, 6.013959, 10.358418], [7.420604, 4.024267, 9.374425], [1.085623, 7.012708, 8.369707], [9.020427, 5.030992, 7.352705], [9.074602, 8.03146, 6.434243], [0.766652, 6.011312, 5.187263]]}, "relaxed_by_dft_angstrom": {"symbols": ["W", "W", "W", "W", "W", "W", "W", "W", "W", "W", "W", "W", "W", "W", "W", "W", "W", "W", "W", "W", "W", "W", "W", "W", "W", "W", "W", "W", "W", "W", "W", "W", "W", "W", "W", "W", "W", "W", "W", "W", "W", "W", "W", "W", "W", "W", "W", "W", "W", "W", "W", "W", "W", "W", "W", "W", "W", "W", "W", "W", "W", "W", "W", "W", "W", "W", "W", "W", "W", "W", "W", "Rh", "W", "W", "W", "W", "W", "W", "W", "W", "W", "W", "W", "W", "W", "W", "W", "W", "W", "W", "W", "W", "W", "W", "W", "W", "W", "W", "W", "W", "W", "W", "W", "W", "W", "W", "W", "W"], "cell": [[9.5064, 0.0, 0.0], [0.0, 10.020625, 0.0], [0.0, 0.0, 18.675206]], "positions": [[2.374177, 4.041601, 14.537868], [3.591205, 2.005521, 15.771339], [3.657427, 5.009129, 16.68571], [2.07088, 3.023088, 17.712976], [0.484863, 1.003348, 0.046961], [3.655693, 4.021285, 1.021989], [2.070701, 2.001553, 2.034068], [2.077794, 5.034954, 3.058142], [3.596512, 3.030448, 3.968728], [1.157149, 2.005521, 13.304398], [2.675783, 0.001341, 12.385438], [2.677473, 3.023088, 11.362761], [1.095754, 1.006026, 10.355129], [9.017372, 9.03706, 9.378077], [2.677653, 2.001553, 8.366463], [1.088877, 0.019746, 7.340672], [1.151842, 3.030448, 6.431803], [2.374177, 0.994391, 5.200265], [3.95924, 9.05155, 14.537679], [5.171404, 7.017616, 15.771277], [5.242431, 0.000196, 16.688506], [3.653939, 8.035485, 17.711595], [2.067569, 6.01728, 0.046637], [5.237382, 9.03706, 1.022454], [3.650532, 7.013625, 2.031606], [3.659477, 0.019746, 3.059859], [5.161574, 8.040715, 3.969546], [2.743028, 7.017291, 13.303359], [4.258564, 5.010455, 12.390473], [4.262889, 8.035239, 11.364132], [2.680784, 6.01728, 10.353894], [1.092661, 4.021285, 9.378542], [4.272511, 7.012545, 8.363983], [2.67056, 5.034954, 7.342389], [2.749762, 8.030861, 6.429846], [3.985961, 6.012194, 5.225011], [5.543467, 4.041712, 14.536321], [6.758719, 2.00556, 15.77081], [6.826876, 5.009994, 16.685619], [5.240569, 3.023989, 17.713335], [3.6526, 1.006026, 0.045402], [6.830349, 4.027392, 1.025884], [5.243676, 2.007064, 2.037128], [5.2376, 5.042899, 3.04853], [6.765063, 3.036009, 3.966048], [4.328437, 2.003807, 13.306386], [5.844231, -0.001, 12.382921], [5.845882, 3.024596, 11.365054], [4.263491, 1.003348, 10.35357], [2.680828, 9.032534, 9.372996], [5.845244, 2.004428, 8.368195], [4.265594, 0.015382, 7.333897], [4.333743, 3.041068, 6.433957], [5.54408, 1.009209, 5.210332], [7.127377, 9.059783, 14.537868], [8.338444, 7.019701, 15.767255], [8.410522, -0.001, 16.692816], [6.824198, 8.03462, 17.716064], [5.236735, 6.015793, 0.042001], [8.406149, 9.031053, 1.037509], [6.814778, 7.019649, 2.029718], [6.832378, 0.014521, 3.070441], [8.296657, 8.00094, 3.995085], [5.916309, 7.019701, 13.308482], [7.427878, 5.009994, 12.390118], [7.430556, 8.03462, 11.359673], [5.847216, 6.016651, 10.361066], [4.256697, 4.01935, 9.382328], [7.439976, 7.019649, 8.370813], [5.848919, 5.040605, 7.368452], [5.958097, 8.00094, 6.405446], [7.127377, 5.771986, 5.200265], [8.711287, 4.041712, 14.539416], [0.419916, 2.003807, 15.769351], [0.48979, 5.010455, 16.685264], [8.408872, 3.024596, 17.710683], [6.822897, 1.00628, 0.047783], [0.491657, 4.01935, 1.018203], [8.409509, 2.004428, 2.032336], [8.405835, 5.040605, 3.032078], [0.414611, 3.041068, 3.966574], [7.496034, 2.00556, 13.304927], [9.012323, 0.000196, 12.38723], [9.014185, 3.023989, 11.362402], [7.431856, 1.00628, 10.352748], [5.848604, 9.031053, 9.363022], [9.011077, 2.007064, 8.363403], [7.422375, 0.014521, 7.33009], [7.489691, 3.036009, 6.434483], [8.710674, 1.009209, 5.190199], [0.789114, 9.05155, 14.538058], [2.005326, 7.017291, 15.772378], [2.07257, 0.001341, 16.690299], [0.485465, 8.035239, 17.711605], [8.407538, 6.016651, 0.039465], [2.067526, 9.032534, 1.027535], [0.475842, 7.012545, 2.036548], [0.482759, 0.015382, 3.066634], [1.998591, 8.030861, 3.970685], [9.083349, 7.017616, 13.30446], [1.090927, 5.009129, 12.390027], [1.094415, 8.035485, 11.364141], [9.018019, 6.015793, 10.35853], [7.424405, 4.027392, 9.374647], [1.097821, 7.013625, 8.368925], [9.017154, 5.042899, 7.352001], [9.09318, 8.040715, 6.430985], [0.762393, 6.012194, 5.17552]]}}, {"cell": "clean Σ5(210) tilt boundary", "k_mesh": [4, 5, 2], "energy_eV": -873348.3189772194, "stress_GPa": [[3.3706, -0.0, -0.0], [-0.0, 5.5311, -0.2072], [-0.0, -0.2072, -0.4242]], "total_site_moment_bohr_magnetons": 0.0, "start_made_by": "relaxation in the learned potential PET-OMat", "start_angstrom": {"symbols": ["W", "W", "W", "W", "W", "W", "W", "W", "W", "W", "W", "W", "W", "W", "W", "W", "W", "W", "W", "W", "W", "W", "W", "W", "W", "W", "W", "W", "W", "W", "W", "W", "W", "W", "W", "W", "W", "W", "W", "W", "W", "W", "W", "W", "W", "W", "W", "W", "W", "W", "W", "W", "W", "W", "W", "W", "W", "W", "W", "W", "W", "W", "W", "W", "W", "W", "W", "W", "W", "W", "W", "W", "W", "W", "W", "W", "W", "W", "W", "W", "W", "W", "W", "W"], "cell": [[9.5064, 0.0, 0.0], [0.0, 7.085652, -0.0], [0.0, 3.306638, 20.520443]], "positions": [[3.970209, 3.600212, 15.519647], [0.779628, 8.123897, 16.835357], [2.358479, 5.814654, 17.08991], [0.761426, 3.705088, 18.057112], [2.355851, 8.637612, 18.879548], [0.770476, 6.485884, 19.421484], [2.352271, 4.395196, 20.117152], [0.767871, 5.997324, 0.43363], [2.354876, 3.906635, 1.129298], [0.771451, 1.754907, 1.671234], [2.345826, 6.687431, 2.49367], [0.774079, 4.577866, 3.460872], [2.364028, 2.268622, 3.715425], [8.723409, 6.792307, 5.031135], [2.373225, 8.440734, 14.781387], [0.788469, 6.260238, 14.281491], [2.377151, 4.167662, 13.43645], [0.790632, 9.103131, 12.713477], [2.374877, 6.957608, 12.073892], [0.790309, 4.85036, 11.343354], [2.374733, 2.725587, 10.60598], [0.790333, 7.666932, 9.944802], [2.374709, 5.542159, 9.207428], [0.790477, 3.434911, 8.47689], [2.375032, 1.289388, 7.837305], [0.792751, 6.224857, 7.114332], [2.372869, 4.132281, 6.269291], [0.788825, 1.951785, 5.769395], [7.139009, 3.600212, 15.519647], [3.948428, 8.123897, 16.835357], [5.527279, 5.814654, 17.08991], [3.930226, 3.705088, 18.057112], [5.524651, 8.637612, 18.879548], [3.939276, 6.485884, 19.421484], [5.521071, 4.395196, 20.117152], [3.936671, 5.997324, 0.43363], [5.523676, 3.906635, 1.129298], [3.940251, 1.754907, 1.671234], [5.514626, 6.687431, 2.49367], [3.942879, 4.577866, 3.460872], [5.532828, 2.268622, 3.715425], [2.385809, 6.792307, 5.031135], [5.542025, 8.440734, 14.781387], [3.957269, 6.260238, 14.281491], [5.545951, 4.167662, 13.43645], [3.959432, 9.103131, 12.713477], [5.543677, 6.957608, 12.073892], [3.959109, 4.85036, 11.343354], [5.543533, 2.725587, 10.60598], [3.959133, 7.666932, 9.944802], [5.543509, 5.542159, 9.207428], [3.959277, 3.434911, 8.47689], [5.543832, 1.289388, 7.837305], [3.961551, 6.224857, 7.114332], [5.541669, 4.132281, 6.269291], [3.957625, 1.951785, 5.769395], [0.801409, 3.600212, 15.519647], [7.117228, 8.123897, 16.835357], [8.696079, 5.814654, 17.08991], [7.099026, 3.705088, 18.057112], [8.693451, 8.637612, 18.879548], [7.108076, 6.485884, 19.421484], [8.689871, 4.395196, 20.117152], [7.105471, 5.997324, 0.43363], [8.692476, 3.906635, 1.129298], [7.109051, 1.754907, 1.671234], [8.683426, 6.687431, 2.49367], [7.111679, 4.577866, 3.460872], [8.701628, 2.268622, 3.715425], [5.554609, 6.792307, 5.031135], [8.710825, 8.440734, 14.781387], [7.126069, 6.260238, 14.281491], [8.714751, 4.167662, 13.43645], [7.128232, 9.103131, 12.713477], [8.712477, 6.957608, 12.073892], [7.127909, 4.85036, 11.343354], [8.712333, 2.725587, 10.60598], [7.127933, 7.666932, 9.944802], [8.712309, 5.542159, 9.207428], [7.128077, 3.434911, 8.47689], [8.712632, 1.289388, 7.837305], [7.130351, 6.224857, 7.114332], [8.710469, 4.132281, 6.269291], [7.126425, 1.951785, 5.769395]]}, "relaxed_by_dft_angstrom": {"symbols": ["W", "W", "W", "W", "W", "W", "W", "W", "W", "W", "W", "W", "W", "W", "W", "W", "W", "W", "W", "W", "W", "W", "W", "W", "W", "W", "W", "W", "W", "W", "W", "W", "W", "W", "W", "W", "W", "W", "W", "W", "W", "W", "W", "W", "W", "W", "W", "W", "W", "W", "W", "W", "W", "W", "W", "W", "W", "W", "W", "W", "W", "W", "W", "W", "W", "W", "W", "W", "W", "W", "W", "W", "W", "W", "W", "W", "W", "W", "W", "W", "W", "W", "W", "W"], "cell": [[9.5064, 0.0, 0.0], [0.0, 7.085652, 0.0], [0.0, 3.306638, 20.520443]], "positions": [[3.996915, 3.588903, 15.539296], [0.775267, 8.171619, 16.817255], [2.34788, 5.810677, 17.122332], [0.736823, 3.701571, 18.064305], [2.341086, 8.6205, 18.886133], [0.757346, 6.487982, 19.422564], [2.335511, 4.38627, 20.125752], [0.751111, 6.006249, 0.42503], [2.341746, 3.904537, 1.128218], [0.756686, 1.772019, 1.664649], [2.321223, 6.690948, 2.486477], [0.76348, 4.581842, 3.42845], [2.359667, 2.2209, 3.733527], [8.750115, 6.803617, 5.011486], [2.380183, 8.383916, 14.762069], [0.794782, 6.221426, 14.262288], [2.389247, 4.145923, 13.441897], [0.799712, 9.100869, 12.711982], [2.382005, 6.95183, 12.055969], [0.797826, 4.84338, 11.342468], [2.383155, 2.723658, 10.603787], [0.798755, 7.668861, 9.946995], [2.382226, 5.549139, 9.208314], [0.797605, 3.440689, 8.494813], [2.384112, 1.29165, 7.8388], [0.804847, 6.246596, 7.108885], [2.379182, 4.171093, 6.288494], [0.795783, 2.008603, 5.788713], [7.165715, 3.588903, 15.539296], [3.944067, 8.171619, 16.817255], [5.51668, 5.810677, 17.122332], [3.905623, 3.701571, 18.064305], [5.509886, 8.6205, 18.886133], [3.926146, 6.487982, 19.422564], [5.504311, 4.38627, 20.125752], [3.919911, 6.006249, 0.42503], [5.510546, 3.904537, 1.128218], [3.925486, 1.772019, 1.664649], [5.490023, 6.690948, 2.486477], [3.93228, 4.581842, 3.42845], [5.528467, 2.2209, 3.733527], [2.412515, 6.803617, 5.011486], [5.548983, 8.383916, 14.762069], [3.963582, 6.221426, 14.262288], [5.558047, 4.145923, 13.441897], [3.968512, 9.100869, 12.711982], [5.550805, 6.95183, 12.055969], [3.966626, 4.84338, 11.342468], [5.551955, 2.723658, 10.603787], [3.967555, 7.668861, 9.946995], [5.551026, 5.549139, 9.208314], [3.966405, 3.440689, 8.494813], [5.552912, 1.29165, 7.8388], [3.973647, 6.246596, 7.108885], [5.547982, 4.171093, 6.288494], [3.964583, 2.008603, 5.788713], [0.828115, 3.588903, 15.539296], [7.112867, 8.171619, 16.817255], [8.68548, 5.810677, 17.122332], [7.074423, 3.701571, 18.064305], [8.678686, 8.6205, 18.886133], [7.094946, 6.487982, 19.422564], [8.673111, 4.38627, 20.125752], [7.088711, 6.006249, 0.42503], [8.679346, 3.904537, 1.128218], [7.094286, 1.772019, 1.664649], [8.658823, 6.690948, 2.486477], [7.10108, 4.581842, 3.42845], [8.697267, 2.2209, 3.733527], [5.581315, 6.803617, 5.011486], [8.717783, 8.383916, 14.762069], [7.132382, 6.221426, 14.262288], [8.726847, 4.145923, 13.441897], [7.137312, 9.100869, 12.711982], [8.719605, 6.95183, 12.055969], [7.135426, 4.84338, 11.342468], [8.720755, 2.723658, 10.603787], [7.136355, 7.668861, 9.946995], [8.719826, 5.549139, 9.208314], [7.135205, 3.440689, 8.494813], [8.721712, 1.29165, 7.8388], [7.142447, 6.246596, 7.108885], [8.716782, 4.171093, 6.288494], [7.133383, 2.008603, 5.788713]]}}, {"cell": "Σ5(210) tilt boundary with one Rh", "site": "in place of one W, 0.2 Å from site 2, 12 neighbours at 2.55–3.21 Å and the next at 4.20", "energy_from_the_grain_eV": -2.209, "k_mesh": [4, 5, 2], "energy_eV": -869367.491229213, "stress_GPa": [[4.4234, -0.009, -0.2228], [-0.009, 5.3942, 0.3693], [-0.2228, 0.3693, 0.7054]], "total_site_moment_bohr_magnetons": 0.0, "start_made_by": "relaxation in the learned potential PET-OMat", "start_angstrom": {"symbols": ["W", "W", "W", "W", "W", "W", "W", "W", "W", "W", "W", "W", "W", "W", "W", "W", "W", "W", "W", "W", "W", "W", "W", "W", "W", "W", "W", "W", "W", "W", "W", "W", "W", "W", "W", "W", "W", "W", "W", "W", "W", "W", "W", "W", "W", "W", "W", "W", "W", "W", "W", "W", "W", "W", "W", "W", "W", "W", "W", "W", "W", "W", "W", "W", "W", "W", "W", "W", "Rh", "W", "W", "W", "W", "W", "W", "W", "W", "W", "W", "W", "W", "W", "W", "W"], "cell": [[9.5064, 0.0, 0.0], [0.0, 7.085652, 0.0], [0.0, 3.306638, 20.520443]], "positions": [[4.014817, 3.583245, 15.543551], [0.772669, 8.1795, 16.828872], [2.341671, 5.819257, 17.128577], [0.718799, 3.717109, 18.081322], [2.331381, 8.637822, 18.897679], [0.745971, 6.507588, 19.449459], [2.32766, 4.410628, 20.137062], [0.735824, 6.031155, 0.452891], [2.322715, 3.935167, 1.146768], [0.748662, 1.806155, 1.690258], [2.315297, 6.753252, 2.477139], [0.757034, 4.726334, 3.539629], [2.358202, 2.309557, 3.736971], [8.761565, 6.850291, 5.043748], [2.38633, 8.361653, 14.765259], [0.801508, 6.200995, 14.267372], [2.398967, 4.118694, 13.443223], [0.807553, 9.070963, 12.711037], [2.389623, 6.920157, 12.055111], [0.805257, 4.80973, 11.338511], [2.391744, 2.685984, 10.602999], [0.806291, 7.629588, 9.935276], [2.390718, 5.510786, 9.200767], [0.805818, 3.39713, 8.486146], [2.393857, 1.249868, 7.832878], [0.810432, 6.199761, 7.078066], [2.379833, 4.127549, 6.296357], [0.79692, 1.981813, 5.767603], [7.179104, 3.582668, 15.550993], [3.944229, 8.180958, 16.827319], [5.512553, 5.819307, 17.127797], [3.892928, 3.71706, 18.071223], [5.507297, 8.638166, 18.896982], [3.918145, 6.50663, 19.43458], [5.49397, 4.41058, 20.135428], [3.910606, 6.02918, 0.427102], [5.513195, 3.935266, 1.14344], [3.91829, 1.810622, 1.681873], [5.469275, 6.752914, 2.474537], [3.928724, 4.629586, 3.431859], [5.529285, 2.30923, 3.736376], [2.406763, 6.828847, 5.007617], [5.556432, 8.361632, 14.76531], [3.970744, 6.201178, 14.267968], [5.569173, 4.118633, 13.442675], [3.976869, 9.070774, 12.711173], [5.559337, 6.920208, 12.055013], [3.97481, 4.810198, 11.337621], [5.560824, 2.686005, 10.602617], [3.976237, 7.628933, 9.93788], [5.559854, 5.510889, 9.200564], [3.975011, 3.396479, 8.492685], [5.561064, 1.250085, 7.831258], [3.983155, 6.199984, 7.084991], [5.564086, 4.126334, 6.295615], [3.970527, 1.976828, 5.770974], [0.85029, 3.582455, 15.552176], [7.115888, 8.180763, 16.828714], [8.680524, 5.81885, 17.138304], [7.06962, 3.717581, 18.080116], [8.672691, 8.635011, 18.909556], [7.091195, 6.507614, 19.448119], [8.664866, 4.419161, 20.161556], [7.086146, 6.031632, 0.451511], [8.671977, 3.944361, 1.19467], [7.085874, 1.807171, 1.686434], [8.643877, 6.768505, 2.499401], [7.100234, 4.718092, 3.517063], [8.697487, 2.367486, 3.730382], [5.610753, 6.826878, 5.004696], [8.724593, 8.363582, 14.764884], [7.140121, 6.20101, 14.267628], [8.737504, 4.119612, 13.447574], [7.146293, 9.070921, 12.710973], [8.727691, 6.920108, 12.053986], [7.144562, 4.809747, 11.3384], [8.729394, 2.686956, 10.600536], [7.14575, 7.629693, 9.935277], [8.728552, 5.511126, 9.196274], [7.144218, 3.397098, 8.485729], [8.729883, 1.262283, 7.818305], [7.154525, 6.200028, 7.079125], [8.723966, 4.132419, 6.272224], [7.147378, 1.980404, 5.763095]]}, "relaxed_by_dft_angstrom": {"symbols": ["W", "W", "W", "W", "W", "W", "W", "W", "W", "W", "W", "W", "W", "W", "W", "W", "W", "W", "W", "W", "W", "W", "W", "W", "W", "W", "W", "W", "W", "W", "W", "W", "W", "W", "W", "W", "W", "W", "W", "W", "W", "W", "W", "W", "W", "W", "W", "W", "W", "W", "W", "W", "W", "W", "W", "W", "W", "W", "W", "W", "W", "W", "W", "W", "W", "W", "W", "W", "Rh", "W", "W", "W", "W", "W", "W", "W", "W", "W", "W", "W", "W", "W", "W", "W"], "cell": [[9.5064, 0.0, 0.0], [0.0, 7.085652, 0.0], [0.0, 3.306638, 20.520443]], "positions": [[4.177693, 3.575787, 15.572756], [0.72413, 8.178432, 16.81755], [2.265818, 5.860814, 17.133491], [0.54799, 3.743662, 18.082937], [2.212444, 8.679172, 18.883456], [0.62546, 6.546396, 19.453072], [2.185266, 4.449378, 20.137596], [0.592165, 6.060654, 0.457013], [2.200073, 3.961681, 1.140007], [0.626684, 1.845171, 1.707479], [2.109819, 6.774065, 2.489805], [0.76163, 4.762025, 4.035753], [2.341772, 2.342977, 3.71819], [8.901497, 6.859276, 5.01235], [2.426317, 8.347194, 14.749286], [0.843923, 6.166701, 14.267896], [2.487996, 4.091154, 13.434383], [0.878426, 9.046844, 12.704392], [2.457382, 6.893246, 12.051032], [0.875306, 4.78474, 11.332688], [2.468079, 2.659473, 10.598722], [0.880781, 7.603248, 9.929575], [2.466504, 5.483383, 9.19653], [0.880875, 3.371005, 8.48244], [2.470276, 1.224758, 7.826303], [0.897805, 6.166443, 7.060781], [2.449845, 4.087541, 6.299735], [0.867642, 1.928623, 5.766461], [7.361725, 3.580515, 15.577151], [3.892062, 8.173564, 16.817435], [5.435858, 5.857446, 17.127256], [3.717521, 3.745237, 18.065398], [5.38261, 8.682606, 18.877754], [3.796928, 6.541583, 19.430219], [5.360557, 4.451832, 20.128013], [3.766782, 6.064983, 0.423948], [5.390546, 3.977816, 1.126635], [3.800743, 1.837464, 1.666927], [5.290534, 6.794533, 2.470258], [3.858321, 4.660168, 3.387449], [5.47704, 2.361906, 3.720619], [2.600002, 6.837726, 4.987674], [5.598273, 8.34921, 14.754069], [4.013974, 6.174249, 14.263769], [5.659044, 4.091981, 13.435249], [4.047996, 9.049719, 12.70412], [5.625515, 6.894877, 12.053324], [4.043195, 4.788099, 11.334706], [5.636539, 2.660269, 10.596018], [4.052594, 7.6026, 9.930963], [5.633945, 5.487213, 9.198768], [4.051019, 3.374346, 8.489858], [5.647265, 1.228319, 7.81687], [4.075728, 6.16808, 7.079813], [5.634164, 4.08793, 6.299247], [4.032818, 1.934709, 5.775242], [1.013723, 3.583599, 15.582979], [7.065646, 8.176448, 16.820551], [8.606298, 5.86359, 17.143826], [6.894077, 3.747216, 18.072887], [8.552532, 8.679048, 18.897758], [6.969471, 6.546441, 19.450954], [8.529894, 4.459434, 20.153424], [6.94216, 6.063986, 0.444921], [8.5565, 3.992302, 1.177661], [6.971433, 1.854688, 1.692533], [8.436882, 6.801293, 2.483055], [7.063031, 4.692207, 3.472492], [8.686874, 2.464458, 3.726306], [5.777786, 6.794776, 4.97457], [8.766491, 8.346747, 14.750262], [7.182832, 6.168678, 14.269813], [8.827317, 4.090377, 13.431986], [7.218045, 9.047395, 12.705465], [8.795014, 6.892298, 12.046797], [7.213955, 4.786831, 11.337487], [8.803965, 2.662431, 10.595124], [7.221745, 7.60337, 9.929569], [8.80497, 5.483664, 9.185795], [7.218217, 3.371027, 8.483663], [8.803651, 1.238273, 7.807254], [7.24859, 6.169534, 7.078341], [8.780563, 4.086721, 6.282398], [7.206899, 1.931797, 5.736407]]}}, {"cell": "Σ5(210) tilt boundary with one Rh", "site": "in place of one W, 0.1 Å from site 4, 12 neighbours at 2.50–3.21 Å and the next at 4.04", "energy_from_the_grain_eV": -2.009, "k_mesh": [4, 5, 2], "energy_eV": -869367.3034264148, "stress_GPa": [[4.0033, -0.0487, -0.4978], [-0.0487, 5.5617, 0.6136], [-0.4978, 0.6136, -0.135]], "total_site_moment_bohr_magnetons": 0.0, "start_made_by": "relaxation in the learned potential PET-OMat", "start_angstrom": {"symbols": ["W", "W", "W", "Rh", "W", "W", "W", "W", "W", "W", "W", "W", "W", "W", "W", "W", "W", "W", "W", "W", "W", "W", "W", "W", "W", "W", "W", "W", "W", "W", "W", "W", "W", "W", "W", "W", "W", "W", "W", "W", "W", "W", "W", "W", "W", "W", "W", "W", "W", "W", "W", "W", "W", "W", "W", "W", "W", "W", "W", "W", "W", "W", "W", "W", "W", "W", "W", "W", "W", "W", "W", "W", "W", "W", "W", "W", "W", "W", "W", "W", "W", "W", "W", "W"], "cell": [[9.5064, 0.0, 0.0], [0.0, 7.085652, 0.0], [0.0, 3.306638, 20.520443]], "positions": [[4.030679, 3.579967, 15.563235], [0.780647, 8.019985, 16.832975], [2.3747, 5.69776, 16.569411], [0.760333, 3.598476, 18.160881], [2.35235, 8.542646, 18.89905], [0.771851, 6.389564, 19.396835], [2.352657, 4.332217, 20.150205], [0.768207, 5.945811, 0.436217], [2.352205, 3.851685, 1.126398], [0.770218, 1.728659, 1.676112], [2.345979, 6.655658, 2.492723], [0.774392, 4.557302, 3.430418], [2.364717, 2.205331, 3.746015], [8.738981, 6.810743, 5.02054], [2.374735, 8.457685, 14.79575], [0.791351, 6.289781, 14.244013], [2.376173, 4.217465, 13.517572], [0.794126, 9.172744, 12.752365], [2.376802, 7.02168, 12.067094], [0.792556, 4.901978, 11.378363], [2.375584, 2.786676, 10.631927], [0.793465, 7.729255, 9.963956], [2.375229, 5.599748, 9.230359], [0.79217, 3.489858, 8.513519], [2.378031, 1.336984, 7.857803], [0.797148, 6.289254, 7.130889], [2.375042, 4.204638, 6.298913], [0.792004, 2.039398, 5.80762], [7.09929, 3.579967, 15.563235], [3.935913, 8.084866, 16.836246], [5.527592, 5.712878, 17.217526], [3.889821, 3.627885, 18.101572], [5.523418, 8.570906, 18.889008], [3.93381, 6.409618, 19.422979], [5.521407, 4.325477, 20.140335], [3.936895, 5.948305, 0.429593], [5.525051, 3.858627, 1.133847], [3.943917, 1.728692, 1.684593], [5.513533, 6.654739, 2.495216], [3.942925, 4.561273, 3.446734], [5.533847, 2.210893, 3.748214], [2.390988, 6.810743, 5.02054], [5.545204, 8.428985, 14.787458], [3.961495, 6.289923, 14.246783], [5.550348, 4.212866, 13.456889], [3.959838, 9.165614, 12.73188], [5.54537, 7.018859, 12.058992], [3.955928, 4.901214, 11.364387], [5.546665, 2.784104, 10.62367], [3.962028, 7.726417, 9.960344], [5.545756, 5.597774, 9.226698], [3.959673, 3.488522, 8.511472], [5.547326, 1.335554, 7.856099], [3.964802, 6.287179, 7.125658], [5.544551, 4.203669, 6.29882], [3.959879, 2.037139, 5.807587], [0.811785, 3.555235, 15.661274], [7.131781, 8.084866, 16.836246], [8.680483, 5.69776, 16.569411], [7.137244, 3.627885, 18.101572], [8.694485, 8.542646, 18.89905], [7.116291, 6.409618, 19.422979], [8.690156, 4.332217, 20.150205], [7.105919, 5.948305, 0.429593], [8.697896, 3.851685, 1.126398], [7.102918, 1.728692, 1.684593], [8.681086, 6.655658, 2.492723], [7.112258, 4.561273, 3.446734], [8.702976, 2.205331, 3.746015], [5.564985, 6.813764, 5.02285], [8.715672, 8.457685, 14.79575], [7.127606, 6.289923, 14.246783], [8.724522, 4.217465, 13.517572], [7.134813, 9.165614, 12.73188], [8.713937, 7.02168, 12.067094], [7.135583, 4.901214, 11.364387], [8.717745, 2.786676, 10.631927], [7.131301, 7.726417, 9.960344], [8.716282, 5.599748, 9.230359], [7.131066, 3.488522, 8.511472], [8.71662, 1.336984, 7.857803], [7.135893, 6.287179, 7.125658], [8.714059, 4.204638, 6.298913], [7.130528, 2.037139, 5.807587]]}, "relaxed_by_dft_angstrom": {"symbols": ["W", "W", "W", "Rh", "W", "W", "W", "W", "W", "W", "W", "W", "W", "W", "W", "W", "W", "W", "W", "W", "W", "W", "W", "W", "W", "W", "W", "W", "W", "W", "W", "W", "W", "W", "W", "W", "W", "W", "W", "W", "W", "W", "W", "W", "W", "W", "W", "W", "W", "W", "W", "W", "W", "W", "W", "W", "W", "W", "W", "W", "W", "W", "W", "W", "W", "W", "W", "W", "W", "W", "W", "W", "W", "W", "W", "W", "W", "W", "W", "W", "W", "W", "W", "W"], "cell": [[9.5064, 0.0, 0.0], [0.0, 7.085652, 0.0], [0.0, 3.306638, 20.520443]], "positions": [[4.045351, 3.587516, 15.566792], [0.770051, 7.964542, 16.833863], [2.393689, 5.670794, 16.476188], [0.733911, 3.594912, 18.144435], [2.312096, 8.519836, 18.89926], [0.725011, 6.36963, 19.424572], [2.296591, 4.313698, 20.151208], [0.708187, 5.925032, 0.437207], [2.296756, 3.826476, 1.129422], [0.715857, 1.693831, 1.682007], [2.247017, 6.633461, 2.490435], [0.737801, 4.533297, 3.418955], [2.343952, 2.198503, 3.754148], [8.852182, 6.819291, 5.007383], [2.384563, 8.498071, 14.792639], [0.805583, 6.320745, 14.244661], [2.390896, 4.233849, 13.506017], [0.815029, 9.183339, 12.744956], [2.401317, 7.037287, 12.068269], [0.82094, 4.923024, 11.372315], [2.405898, 2.804225, 10.630313], [0.824546, 7.74579, 9.962139], [2.405152, 5.61809, 9.228547], [0.823433, 3.509197, 8.513474], [2.415472, 1.355783, 7.859338], [0.8518, 6.306793, 7.130411], [2.402305, 4.223777, 6.298553], [0.821002, 2.055271, 5.812388], [7.152673, 3.587955, 15.544592], [3.916309, 8.076583, 16.854036], [5.501568, 5.674366, 17.231628], [3.851676, 3.595793, 18.126805], [5.47766, 8.537173, 18.903655], [3.89177, 6.385695, 19.435571], [5.464145, 4.299148, 20.159588], [3.875165, 5.920867, 0.444474], [5.473097, 3.834836, 1.146659], [3.885909, 1.697424, 1.696785], [5.414188, 6.629938, 2.508738], [3.907017, 4.526578, 3.450629], [5.516874, 2.207257, 3.754545], [2.521099, 6.812925, 5.005985], [5.559317, 8.471486, 14.801651], [3.975148, 6.330986, 14.256229], [5.570119, 4.238198, 13.472592], [3.982723, 9.179617, 12.737442], [5.569478, 7.033157, 12.067651], [3.98584, 4.921518, 11.367544], [5.57435, 2.803753, 10.630602], [3.993476, 7.745264, 9.964673], [5.574518, 5.616177, 9.225185], [3.991502, 3.509628, 8.511216], [5.585825, 1.356882, 7.860664], [4.019932, 6.310588, 7.138246], [5.570672, 4.224316, 6.291881], [3.99129, 2.05383, 5.810934], [0.817994, 3.536597, 15.64315], [7.125534, 8.053457, 16.854302], [8.679454, 5.676106, 16.487232], [7.027996, 3.578454, 18.11351], [8.661525, 8.529962, 18.887662], [7.070317, 6.378907, 19.423988], [8.633632, 4.313994, 20.130815], [7.049678, 5.919815, 0.437631], [8.645403, 3.828299, 1.12091], [7.054052, 1.694297, 1.690131], [8.589724, 6.633828, 2.489231], [7.07632, 4.527713, 3.440841], [8.682902, 2.199692, 3.750085], [5.677241, 6.818622, 5.02023], [8.728902, 8.493175, 14.795326], [7.144859, 6.32921, 14.252168], [8.749725, 4.234399, 13.498334], [7.15419, 9.176821, 12.732307], [8.740819, 7.03708, 12.066876], [7.159243, 4.921335, 11.366523], [8.744722, 2.803986, 10.629218], [7.161115, 7.744158, 9.962619], [8.745084, 5.618781, 9.227752], [7.16131, 3.509491, 8.510363], [8.75506, 1.355457, 7.859777], [7.191388, 6.309702, 7.134452], [8.737854, 4.225419, 6.299539], [7.159718, 2.054699, 5.809636]]}}, {"cell": "Σ5(210) tilt boundary with one Rh", "site": "in place of one W, 0.1 Å from site 1, 12 neighbours at 2.50–3.18 Å and the next at 4.08", "energy_from_the_grain_eV": -1.93, "k_mesh": [4, 5, 2], "energy_eV": -869367.2189527868, "stress_GPa": [[3.7412, -0.0005, -0.0989], [-0.0005, 5.9853, 0.1081], [-0.0989, 0.1081, 0.3889]], "total_site_moment_bohr_magnetons": 0.0, "start_made_by": "relaxation in the learned potential PET-OMat", "start_angstrom": {"symbols": ["W", "W", "W", "W", "W", "W", "W", "W", "W", "W", "W", "W", "W", "W", "W", "W", "W", "W", "W", "W", "W", "W", "W", "W", "W", "W", "W", "W", "Rh", "W", "W", "W", "W", "W", "W", "W", "W", "W", "W", "W", "W", "W", "W", "W", "W", "W", "W", "W", "W", "W", "W", "W", "W", "W", "W", "W", "W", "W", "W", "W", "W", "W", "W", "W", "W", "W", "W", "W", "W", "W", "W", "W", "W", "W", "W", "W", "W", "W", "W", "W", "W", "W", "W", "W"], "cell": [[9.5064, 0.0, 0.0], [0.0, 7.085652, 0.0], [0.0, 3.306638, 20.520443]], "positions": [[4.040276, 3.571278, 15.555006], [0.77496, 8.142067, 16.819801], [2.358792, 5.774592, 17.112832], [0.78662, 3.675693, 18.082009], [2.354618, 8.593008, 18.888247], [0.769518, 6.464233, 19.418066], [2.352607, 4.366865, 20.140949], [0.766569, 5.987341, 0.425806], [2.356251, 3.888175, 1.129654], [0.766655, 1.757063, 1.665165], [2.344733, 6.679374, 2.491752], [0.773587, 4.576504, 3.430224], [2.365047, 2.215243, 3.736872], [8.737345, 6.80755, 5.013993], [2.376404, 8.415174, 14.779204], [0.791085, 6.23404, 14.272129], [2.381548, 4.17716, 13.492323], [0.792245, 9.127836, 12.731946], [2.37657, 6.980302, 12.07062], [0.79895, 4.867929, 11.356157], [2.377865, 2.748913, 10.627336], [0.793241, 7.692934, 9.959452], [2.376956, 5.569063, 9.223992], [0.79232, 3.460392, 8.505867], [2.378526, 1.310799, 7.852191], [0.796703, 6.264946, 7.121326], [2.375751, 4.185472, 6.2975], [0.79158, 2.022185, 5.797045], [7.149385, 3.547344, 15.511397], [3.955134, 8.142067, 16.819801], [5.533117, 5.799008, 17.083268], [3.902846, 3.675693, 18.082009], [5.523694, 8.606085, 18.880356], [3.942984, 6.464233, 19.418066], [5.53079, 4.366015, 20.105905], [3.938645, 5.987341, 0.425806], [5.527111, 3.887611, 1.122342], [3.942581, 1.757063, 1.665165], [5.517657, 6.679751, 2.483318], [3.943997, 4.576504, 3.430224], [5.53534, 2.216319, 3.735812], [2.396185, 6.807738, 5.019249], [5.555599, 8.392636, 14.774383], [3.960417, 6.23404, 14.272129], [5.552924, 4.17355, 13.462027], [3.964807, 9.127836, 12.731946], [5.545533, 6.973681, 12.075512], [3.954962, 4.867929, 11.356157], [5.545991, 2.747707, 10.622258], [3.962489, 7.692934, 9.959452], [5.546167, 5.569196, 9.225323], [3.96082, 3.460392, 8.505867], [5.547786, 1.309471, 7.850828], [3.966393, 6.264946, 7.121326], [5.545123, 4.185928, 6.297505], [3.961228, 2.022185, 5.797045], [0.752094, 3.571278, 15.555006], [7.118247, 8.090475, 16.82642], [8.690867, 5.799008, 17.083268], [7.097933, 3.660639, 17.999585], [8.691942, 8.606085, 18.880356], [7.109451, 6.458324, 19.414026], [8.680824, 4.366015, 20.105905], [7.105807, 5.992277, 0.411286], [8.691791, 3.887611, 1.122342], [7.107818, 1.7574, 1.661993], [8.678209, 6.679751, 2.483318], [7.111992, 4.57667, 3.425223], [8.701154, 2.216319, 3.735812], [5.561425, 6.80755, 5.013993], [8.703609, 8.392636, 14.774383], [7.128951, 6.214729, 14.276693], [8.716572, 4.17355, 13.462027], [7.131726, 9.123777, 12.728754], [8.714007, 6.973681, 12.075512], [7.130156, 4.864399, 11.364044], [8.716139, 2.747707, 10.622258], [7.131065, 7.691102, 9.962929], [8.714145, 5.569196, 9.225323], [7.12977, 3.459225, 8.507852], [8.715666, 1.309471, 7.850828], [7.134748, 6.264398, 7.119208], [8.712779, 4.185928, 6.297505], [7.129604, 2.020928, 5.796944]]}, "relaxed_by_dft_angstrom": {"symbols": ["W", "W", "W", "W", "W", "W", "W", "W", "W", "W", "W", "W", "W", "W", "W", "W", "W", "W", "W", "W", "W", "W", "W", "W", "W", "W", "W", "W", "Rh", "W", "W", "W", "W", "W", "W", "W", "W", "W", "W", "W", "W", "W", "W", "W", "W", "W", "W", "W", "W", "W", "W", "W", "W", "W", "W", "W", "W", "W", "W", "W", "W", "W", "W", "W", "W", "W", "W", "W", "W", "W", "W", "W", "W", "W", "W", "W", "W", "W", "W", "W", "W", "W", "W", "W"], "cell": [[9.5064, 0.0, 0.0], [0.0, 7.085652, 0.0], [0.0, 3.306638, 20.520443]], "positions": [[4.031593, 3.574423, 15.539768], [0.765947, 8.14523, 16.822781], [2.355419, 5.779801, 17.107019], [0.767952, 3.673518, 18.082169], [2.347875, 8.589188, 18.888507], [0.7643, 6.461647, 19.421072], [2.344498, 4.358253, 20.133017], [0.75701, 5.979791, 0.425716], [2.347904, 3.880634, 1.132562], [0.760856, 1.748625, 1.664592], [2.325776, 6.673736, 2.493657], [0.767458, 4.56473, 3.427416], [2.363256, 2.210563, 3.739213], [8.764465, 6.806672, 5.011748], [2.380897, 8.422001, 14.777533], [0.795851, 6.239768, 14.283809], [2.386326, 4.175706, 13.474017], [0.792667, 9.129197, 12.732155], [2.380986, 6.986023, 12.069558], [0.800013, 4.872877, 11.357215], [2.382203, 2.751516, 10.623257], [0.798218, 7.6952, 9.95931], [2.381821, 5.573431, 9.222271], [0.79959, 3.464897, 8.503718], [2.384924, 1.313914, 7.855924], [0.80687, 6.266961, 7.12302], [2.380519, 4.184469, 6.302992], [0.798383, 2.023787, 5.798682], [7.122933, 3.568794, 15.49095], [3.958422, 8.147878, 16.823763], [5.530233, 5.796886, 17.101374], [3.897794, 3.67417, 18.072569], [5.519834, 8.598885, 18.885963], [3.933499, 6.46184, 19.419132], [5.523903, 4.363327, 20.099744], [3.928888, 5.981449, 0.4236], [5.517195, 3.8807, 1.126597], [3.932072, 1.748508, 1.66348], [5.502447, 6.670521, 2.485795], [3.937613, 4.566335, 3.425459], [5.532107, 2.209618, 3.738415], [2.416581, 6.811088, 5.019963], [5.563659, 8.420348, 14.781152], [3.957901, 6.238081, 14.280852], [5.552573, 4.174851, 13.446725], [3.971164, 9.127509, 12.729406], [5.554338, 6.976264, 12.08071], [3.962299, 4.872764, 11.354624], [5.552663, 2.748587, 10.618009], [3.967862, 7.694652, 9.95816], [5.552385, 5.573098, 9.223686], [3.965323, 3.465015, 8.503313], [5.554237, 1.311716, 7.850036], [3.974743, 6.266929, 7.123177], [5.550468, 4.189033, 6.296434], [3.966123, 2.025016, 5.798909], [0.794649, 3.566541, 15.544188], [7.116512, 8.058683, 16.844809], [8.685852, 5.796189, 17.10137], [7.097671, 3.649056, 17.991266], [8.685418, 8.596313, 18.886687], [7.10173, 6.452435, 19.427337], [8.669397, 4.362485, 20.104048], [7.095802, 5.99015, 0.415938], [8.683085, 3.879885, 1.12659], [7.099468, 1.748596, 1.663857], [8.659714, 6.670424, 2.484856], [7.105346, 4.566929, 3.418318], [8.699926, 2.209488, 3.73871], [5.569803, 6.807786, 5.012992], [8.695308, 8.430328, 14.784675], [7.131565, 6.240593, 14.270693], [8.721951, 4.176775, 13.464041], [7.134801, 9.125248, 12.7222], [8.715619, 6.977788, 12.084128], [7.136036, 4.865494, 11.361607], [8.719888, 2.749659, 10.621126], [7.136763, 7.691706, 9.96304], [8.719627, 5.573519, 9.224539], [7.136397, 3.462787, 8.503779], [8.72289, 1.312062, 7.850452], [7.144342, 6.267283, 7.115976], [8.717952, 4.189112, 6.296039], [7.135168, 2.023728, 5.796778]]}}], "run_times": ["r²SCAN equation of state in the DFT code (1 atoms): 12 s on 16 vCPUs (Intel Xeon).", "vibrations with the learned potential PET-OMat (128 atoms): 84 s on 16 vCPUs (AMD EPYC).", "search for sites, and vibrations, with the learned potential PET-OMat, 4 runs (84 to 128 atoms): 130 to 209 s each on 16 vCPUs (AMD EPYC, Intel Xeon).", "r²SCAN relaxation, 9 runs (84 to 128 atoms): 60 to 2,070 s each on 16 vCPUs (AMD EPYC, Intel Xeon).", "search for the boundary's structure with the learned potential PET-OMat, 3 runs (84 to 108 atoms): 39 to 58 s each on 16 vCPUs (AMD EPYC, Intel Xeon).", "r²SCAN relaxation, 4 runs (96 to 97 atoms): 114 to 726 s each on 60 vCPUs (AMD EPYC)."]}